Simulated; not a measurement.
{"material": "NiGe on Ga₂AsP(110)", "family": "semiconductors under one contact", "design": {"semiconductor": "Ga2AsP", "face": "(110)", "contact": "NiGe"}, "name": "NiGe on Ga₂AsP(110)", "semiconductor": "Ga2AsP", "semiconductor_face": "(110)", "contact": "NiGe", "contact_structure": "MnP type", "contact_space_group": "Pnma", "spin": "none, so any magnetic order is left out", "terminating_element": null, "segregated_element": null, "method": "Periodic cells of alternating semiconductor and contact, each with two interfaces and its own orientation of the contact, which takes the strain. The learned potential PET-MAD chose each cell's endings and arrangement. Our DFT code then relaxed all but the semiconductor's middle in r²SCAN (PAW, 480 eV). A barrier joins r²SCAN's Fermi level to the bulk's HSE06 band edges through the electrostatic potential in that middle, with spin–orbit coupling in the valence edge. It and the interface energy are means of the cell's two interfaces. The interface energy is against the bulk semiconductor and the strained contact, whose strain energy is the learned potential's, at the chemical potentials given, which are in the middle of any range that is left free, and against the pure element for any added atoms. That with no reservoir has each cell at the potentials that favour it least, of those that the two crystals allow with the difference between the two mixed elements held as given. A relaxation has settled once its forces are under 0.12 eV/Å and the next step promises under 0.03 eV, or once they are under 0.35 eV/Å and two steps have gained under 0.03 eV.", "check_against_measurements": {"summary": "The calculated electron barriers were compared with 84 published values, for cleanly laid metals and a few silicides on 16 semiconductors, and their difference between two semiconductors under one contact was 0.42 eV off (root mean square), or 0.38 eV without two partly finished cases. Diamond, SiC, GaN and ZnO were then set aside, as their barriers had been 0.6 to 1.2 eV off in separate checks of changing the contact, and on the other eleven it was 0.30 eV off, against 0.58 eV for predicting none, with barriers that were 0.16 eV too low on average, and nearly 0.4 eV on ZnS, ZnTe and CdTe. The difference between two contacts on one III–V crystal was worse than predicting none, and so was that between two nitrides or other such compounds on Si or Ge. On Ge, counting a later comparison, six of the seven contacts that were calculated under 0.35 eV measure 0.49 to 0.60. The ordered alloys, InAs, GaSb, AlSb, AlP, BP, BAs, BeTe, CdSe, the polar faces of CdS, compound contacts on any of these but Si and Ge, hole barriers, interface energies and the effect of changing the face are unchecked.", "properties": {"electron barrier": {"bar": "missed, with an error in a change of 0.42 eV, against a bar of 0.40 and 1.50 for predicting no change, once two partly finished cases are counted", "least_change_taken_as_resolved": "0.45 eV"}}, "failed": {"a barrier's change between two contacts on one III–V crystal": "an error in a change of 0.22 eV, against a bar of 0.40 and 0.17 for predicting no change", "a barrier's change between two nitrides or other such compounds on Si or Ge": "an error in a change of 0.36 eV, against a bar of 0.40 and 0.26 for predicting no change"}}, "notes": ["arsenic's chemical potential is against its layers as r²SCAN relaxed them, which lie much further apart than in grey arsenic", "every interface is clean and at 0 K; the search lets the outer 3 to 4 Å of each crystal mix, which for a reactive metal can take up most or all of the contact, as that may be only 11 Å thick", "the search is short and can miss the lowest arrangement, and the barriers have no image lowering or band bending", "the k-mesh is shifted to leave out the zone's centre, so states at a band's very edge aren't sampled; a negative barrier means that the Fermi level lies in the band, and its size is rough", "VASP supplied the band edges' small steps from the k-mesh to the true extrema, and the spin–orbit shift", "the two mixed elements' chemical potentials differ as the energies of formation of GaAs and GaP do, or as nearly as the contact allows", "Ga₂AsP is an ordered crystal, which stands for the alloy with equal parts"], "electron_barrier_eV": 1.13, "hole_barrier_eV": 0.68, "hse06_band_gap_eV": 1.81, "interface_energy_J_per_m2": 1.15, "interface_energy_with_no_reservoir_J_per_m2": 1.34, "values_are": "means over the cells", "cells_without_a_result": 0, "barrier_standard_error_eV": 0.07, "barrier_standard_error_is": "from the 0.14 eV by which such a contact's cells usually scatter", "chemical_potentials_against_the_elements_eV": {"Ga": -0.44, "As": -0.44, "P": -0.59, "Ni": -0.26, "Ge": -0.26}, "cells": [{"contact_face": "(001)", "contact_strains_percent": [3.5, -3.9], "area_angstrom2": 109.3, "formula": "As35Ga75Ge60Ni72P41", "electron_barrier_eV": 1.18, "hole_barrier_eV": 0.63, "interface_energy_J_per_m2": 1.11, "rough_electron_barriers_at_the_semiconductors_upper_and_lower_faces_from_the_field_in_its_middle_eV": [1.09, 1.26], "k_mesh": [4, 2, 1], "largest_force_eV_per_angstrom": 0.068, "relaxation_settled": true, "thickest_mixed_layer_angstrom": 0.5, "contact_atoms": 132, "contact_atoms_over_3.6_angstrom_from_the_semiconductors": 81, "structure_from_the_learned_potential": {"lattice_angstrom": [[3.93, 5.561, 0.0], [-11.791, 11.122, 0.0], [0.531, -0.088, 45.196]], "species": ["Ni", "Ni", "Ni", "Ni", "Ni", "Ni", "Ge", "Ge", "Ge", "Ge", "Ge", "Ge", "Ge", "Ge", "Ge", "Ge", "Ge", "Ge", "Ni", "Ni", "Ni", "Ni", "Ni", "Ni", "Ni", "Ni", "Ni", "Ni", "Ni", "Ni", "Ga", "Ga", "P", "P", "Ga", "P", "P", "P", "Ga", "Ga", "As", "Ga", "Ga", "As", "As", "Ga", "Ga", "Ga", "As", "As", "P", "Ga", "P", "Ga", "P", "P", "P", "Ga", "Ga", "Ga", "Ga", "Ga", "Ga", "Ga", "As", "Ga", "As", "As", "As", "As", "Ga", "P", "Ga", "P", "Ga", "P", "Ga", "P", "Ga", "P", "As", "Ga", "As", "Ga", "As", "Ga", "As", "Ga", "As", "Ga", "Ga", "P", "Ga", "P", "Ga", "P", "Ga", "P", "Ga", "P", "As", "Ga", "As", "Ga", "As", "Ga", "As", "Ga", "As", "Ga", "Ga", "P", "Ga", "P", "Ga", "P", "Ga", "P", "Ga", "P", "As", "Ga", "As", "Ga", "As", "Ga", "As", "Ga", "As", "Ga", "Ga", "P", "Ga", "P", "Ga", "P", "Ga", "P", "Ga", "P", "As", "As", "As", "As", "As", "Ga", "Ga", "Ga", "Ga", "Ga", "Ga", "Ga", "P", "Ga", "P", "Ga", "Ga", "P", "P", "P", "As", "Ga", "As", "Ga", "Ga", "As", "Ga", "As", "As", "Ga", "P", "P", "Ga", "Ga", "P", "P", "P", "Ga", "Ga", "Ni", "P", "Ga", "Ni", "Ni", "Ni", "Ni", "Ni", "Ni", "Ni", "Ni", "Ni", "Ni", "Ni", "Ge", "Ge", "Ge", "Ge", "Ge", "Ge", "Ge", "Ge", "Ge", "Ge", "Ge", "Ge", "Ni", "Ni", "Ni", "Ni", "Ni", "Ni", "Ni", "Ni", "Ni", "Ni", "Ni", "Ni", "Ge", "Ge", "Ge", "Ge", "Ge", "Ge", "Ge", "Ge", "Ge", "Ge", "Ge", "Ge", "Ni", "Ni", "Ni", "Ni", "Ni", "Ni", "Ni", "Ni", "Ni", "Ni", "Ni", "Ni", "Ge", "Ge", "Ge", "Ge", "Ge", "Ge", "Ge", "Ge", "Ge", "Ge", "Ge", "Ge", "Ni", "Ni", "Ni", "Ni", "Ni", "Ni", "Ni", "Ni", "Ni", "Ni", "Ni", "Ni", "Ge", "Ge", "Ge", "Ge", "Ge", "Ge", "Ge", "Ge", "Ge", "Ge", "Ge", "Ge", "Ni", "Ni", "Ni", "Ni", "Ni", "Ni"], "cartesian_positions_angstrom": [[-9.273, 10.799, -17.956], [-2.066, 2.552, -17.904], [-2.684, 10.81, -17.877], [-0.132, 5.316, -17.808], [-4.651, 8.154, -17.735], [-7.359, 13.697, -17.796], [2.207, 5.875, -17.311], [0.279, 3.036, -17.238], [-2.25, 8.621, -17.147], [-5.001, 14.183, -17.156], [-7.033, 11.496, -17.131], [-4.276, 5.937, -17.04], [-4.134, 11.664, -16.362], [-10.662, 11.57, -16.341], [0.536, 9.031, -16.209], [-6.14, 9.085, -16.1], [-8.861, 14.564, -16.113], [-1.353, 6.094, -15.892], [-1.152, 3.751, -15.565], [0.96, 6.818, -15.558], [-3.714, 9.41, -15.474], [-6.486, 14.897, -15.389], [-5.054, 7.228, -15.19], [-8.004, 12.611, -15.128], [3.08, 5.566, -15.109], [-8.086, 8.043, -15.004], [-5.948, 11.175, -14.99], [0.892, 2.344, -15.009], [-1.276, 8.281, -14.956], [-3.361, 5.282, -14.709], [-1.795, 10.59, -14.655], [0.785, 4.725, -14.327], [-1.296, 1.972, -14.213], [-3.108, 7.457, -14.159], [-8.164, 10.357, -14.17], [-6.134, 13.146, -13.994], [-6.597, 7.144, -13.574], [-9.514, 12.616, -13.491], [-10.974, 10.793, -13.524], [-4.216, 10.861, -13.49], [-3.891, 4.22, -12.337], [-1.999, 8.272, -12.029], [-1.829, 2.84, -12.008], [0.146, 4.301, -11.913], [-7.927, 9.771, -11.741], [-5.915, 13.832, -11.66], [-9.755, 13.943, -11.579], [-6.062, 8.251, -11.572], [-4.024, 9.571, -11.527], [-7.797, 15.339, -11.507], [-1.943, 6.932, -10.019], [-3.903, 5.516, -10.121], [2.001, 7.094, -9.942], [0.081, 5.697, -9.933], [-5.912, 6.814, -9.755], [-5.913, 12.465, -9.752], [-9.793, 12.586, -9.668], [-7.902, 11.185, -9.778], [-7.847, 16.889, -9.693], [-3.972, 11.121, -9.686], [-1.951, 8.24, -7.956], [-1.943, 2.797, -7.917], [-5.894, 8.22, -7.82], [-5.906, 13.873, -7.828], [-3.935, 4.171, -8.015], [-9.822, 13.945, -7.764], [0.017, 4.254, -7.918], [-7.845, 9.694, -7.849], [-7.849, 15.351, -7.803], [-3.937, 9.651, -7.783], [-7.854, 11.161, -5.897], [-5.896, 12.504, -5.886], [-3.927, 5.573, -5.958], [-1.966, 6.943, -5.931], [-3.932, 11.154, -5.879], [-5.898, 6.91, -5.865], [-0.003, 0.089, -5.854], [-9.816, 12.519, -5.872], [0.005, 5.629, -5.908], [1.969, 6.993, -5.929], [-7.861, 9.732, -3.931], [-5.896, 13.854, -3.931], [-3.93, 4.171, -3.931], [-1.965, 8.293, -3.931], [-3.93, 9.732, -3.931], [-5.896, 8.293, -3.931], [-7.861, 15.294, -3.931], [-9.826, 13.854, -3.931], [0.0, 4.171, -3.931], [-1.965, 2.732, -3.931], [-7.861, 11.171, -1.965], [-5.896, 12.512, -1.965], [-3.93, 5.61, -1.965], [-1.965, 6.951, -1.965], [-3.93, 11.171, -1.965], [-5.896, 6.951, -1.965], [0.0, 0.049, -1.965], [-9.826, 12.512, -1.965], [0.0, 5.61, -1.965], [1.965, 6.951, -1.965], [-7.861, 9.732, 0.0], [-5.896, 13.854, 0.0], [-3.93, 4.171, 0.0], [-1.965, 8.293, 0.0], [-3.93, 9.732, 0.0], [-5.896, 8.293, 0.0], [-7.861, 15.294, 0.0], [-9.826, 13.854, 0.0], [0.0, 4.171, 0.0], [-1.965, 2.732, 0.0], [-7.861, 11.171, 1.965], [-5.896, 12.512, 1.965], [-3.93, 5.61, 1.965], [-1.965, 6.951, 1.965], [-3.93, 11.171, 1.965], [-5.896, 6.951, 1.965], [0.0, 0.049, 1.965], [-9.826, 12.512, 1.965], [0.0, 5.61, 1.965], [1.965, 6.951, 1.965], [-7.861, 9.732, 3.931], [-5.896, 13.854, 3.931], [-3.93, 4.171, 3.931], [-1.965, 8.293, 3.931], [-3.93, 9.732, 3.931], [-5.896, 8.293, 3.931], [-7.861, 15.294, 3.931], [-9.826, 13.854, 3.931], [0.0, 4.171, 3.931], [-1.965, 2.732, 3.931], [-7.85, 11.178, 5.878], [-5.881, 12.503, 5.885], [-3.945, 5.598, 5.919], [-1.984, 6.955, 5.93], [-3.925, 11.138, 5.925], [-5.905, 6.936, 5.892], [0.001, 0.056, 5.871], [-9.825, 12.514, 5.894], [-0.027, 5.61, 5.901], [1.952, 6.933, 5.859], [-7.848, 15.278, 7.818], [-7.836, 9.739, 7.833], [-0.026, 4.182, 7.882], [-3.964, 4.158, 7.904], [-3.943, 9.698, 7.922], [-1.996, 2.758, 7.762], [-9.848, 13.891, 7.834], [-5.858, 13.861, 7.824], [-5.897, 8.254, 7.865], [-1.982, 8.246, 7.959], [-7.901, 16.836, 9.668], [-7.843, 11.25, 9.736], [1.905, 6.968, 9.685], [-0.037, 5.591, 9.892], [-9.843, 12.528, 9.789], [-3.948, 5.555, 9.923], [-3.933, 11.117, 9.923], [-5.863, 12.552, 9.81], [-5.916, 6.89, 9.833], [-1.983, 6.913, 9.99], [-7.945, 15.299, 11.539], [-1.908, 2.88, 11.485], [-7.79, 9.822, 11.661], [-5.845, 14.008, 11.693], [-5.882, 8.262, 11.743], [-3.875, 9.605, 11.877], [-9.853, 13.749, 11.83], [0.041, 4.216, 11.921], [-4.013, 4.102, 11.951], [-2.015, 7.979, 12.222], [2.267, 7.111, 13.445], [3.275, 5.171, 13.529], [-7.407, 11.073, 13.691], [-3.783, 5.929, 13.656], [-5.822, 12.915, 13.741], [-6.06, 7.399, 13.981], [-9.471, 12.921, 14.083], [-1.222, 4.588, 14.156], [-4.11, 10.121, 14.273], [-1.796, 6.948, 14.56], [0.432, 7.066, 14.593], [-6.532, 15.092, 14.947], [-11.25, 11.979, 14.971], [-4.071, 12.396, 14.967], [-0.025, 9.202, 15.011], [-6.349, 9.325, 15.081], [-9.2, 14.959, 15.087], [-7.587, 13.035, 15.245], [-1.896, 11.153, 15.29], [-4.288, 7.872, 15.395], [-1.572, 2.519, 15.475], [-8.735, 10.87, 15.701], [0.388, 5.269, 15.819], [-2.163, 8.864, 15.963], [0.719, 2.946, 16.211], [-6.133, 11.397, 16.237], [-3.665, 5.756, 16.285], [-8.156, 8.696, 16.382], [2.676, 5.77, 16.415], [-3.397, 11.642, 17.156], [-8.185, 14.357, 17.217], [-1.123, 6.179, 17.238], [-2.999, 3.308, 17.195], [-5.476, 8.881, 17.257], [-10.257, 11.692, 17.262], [-7.769, 12.157, 17.843], [-0.673, 3.871, 17.869], [-9.696, 9.508, 17.918], [-5.1, 6.687, 17.938], [-3.216, 9.413, 17.982], [1.303, 6.682, 17.99], [-10.14, 13.611, 18.555], [-8.169, 16.319, 18.595], [-0.936, 8.091, 18.523], [-5.354, 10.889, 18.522], [-2.934, 5.24, 18.548], [-7.443, 8.012, 18.592], [-0.706, 1.924, 19.218], [1.212, 4.698, 19.214], [-3.25, 7.486, 19.268], [-7.775, 10.278, 19.214], [-1.338, 10.286, 19.237], [-5.906, 13.077, 19.173], [-8.66, 12.715, 20.122], [-6.673, 15.502, 20.178], [0.445, 7.19, 20.198], [-4.07, 9.956, 20.224], [-1.488, 4.378, 20.161], [-6.005, 7.159, 20.201], [-11.06, 12.169, 20.82], [-9.099, 14.947, 20.798], [-1.873, 6.599, 20.882], [-6.429, 9.383, 20.862], [0.091, 9.415, 20.866], [-4.471, 12.193, 20.827], [-1.564, 2.448, 21.495], [0.388, 5.225, 21.489], [-4.141, 8.012, 21.529], [-8.722, 10.797, 21.484], [-2.177, 10.787, 21.516], [-6.787, 13.553, 21.461], [0.823, 2.988, 22.133], [2.767, 5.766, 22.124], [-1.781, 8.556, 22.178], [-6.342, 11.338, 22.148], [-3.757, 5.781, 22.194], [-8.326, 8.551, 22.153], [-10.181, 11.662, 23.084], [-8.226, 14.438, 23.065], [-1.01, 6.109, 23.134], [-5.584, 8.886, 23.137], [-2.968, 3.326, 23.131], [-3.602, 11.659, 23.123], [-7.793, 12.211, 23.747], [-9.768, 9.426, 23.739], [1.353, 6.644, 23.771], [-3.206, 9.415, 23.806], [-0.589, 3.88, 23.756], [-5.15, 6.676, 23.826], [-10.09, 13.6, 24.401], [-8.145, 16.375, 24.381], [-0.917, 8.047, 24.444], [-5.488, 10.835, 24.427], [-2.887, 5.272, 24.446], [-7.453, 8.017, 24.448], [-0.692, 1.93, 25.039], [1.274, 4.71, 25.092], [-3.264, 7.489, 25.177], [-7.852, 10.251, 25.035], [-1.306, 10.276, 25.097], [-5.939, 13.062, 25.078], [-8.653, 12.711, 26.016], [-6.745, 15.468, 25.991], [0.48, 7.19, 26.086], [-4.102, 9.929, 26.056], [-1.429, 4.411, 26.033], [-6.018, 7.189, 26.117], [-11.035, 12.144, 26.608], [-9.11, 14.909, 26.696], [-1.85, 6.587, 26.815], [-6.47, 9.422, 26.754], [0.161, 9.483, 26.756], [-4.516, 12.162, 26.655]]}, "structure_relaxed_in_r2scan": {"lattice_angstrom": [[3.93, 5.561, 0.0], [-11.791, 11.122, 0.0], [0.592, -0.112, 45.207]], "species": ["Ni", "Ni", "Ni", "Ni", "Ni", "Ni", "Ge", "Ge", "Ge", "Ge", "Ge", "Ge", "Ge", "Ge", "Ge", "Ge", "Ge", "Ge", "Ni", "Ni", "Ni", "Ni", "Ni", "Ni", "Ni", "Ni", "Ni", "Ni", "Ni", "Ni", "Ga", "Ga", "P", "P", "Ga", "P", "P", "P", "Ga", "Ga", "As", "Ga", "Ga", "As", "As", "Ga", "Ga", "Ga", "As", "As", "P", "Ga", "P", "Ga", "P", "P", "P", "Ga", "Ga", "Ga", "Ga", "Ga", "Ga", "Ga", "As", "Ga", "As", "As", "As", "As", "Ga", "P", "Ga", "P", "Ga", "P", "Ga", "P", "Ga", "P", "As", "Ga", "As", "Ga", "As", "Ga", "As", "Ga", "As", "Ga", "Ga", "P", "Ga", "P", "Ga", "P", "Ga", "P", "Ga", "P", "As", "Ga", "As", "Ga", "As", "Ga", "As", "Ga", "As", "Ga", "Ga", "P", "Ga", "P", "Ga", "P", "Ga", "P", "Ga", "P", "As", "Ga", "As", "Ga", "As", "Ga", "As", "Ga", "As", "Ga", "Ga", "P", "Ga", "P", "Ga", "P", "Ga", "P", "Ga", "P", "As", "As", "As", "As", "As", "Ga", "Ga", "Ga", "Ga", "Ga", "Ga", "Ga", "P", "Ga", "P", "Ga", "Ga", "P", "P", "P", "As", "Ga", "As", "Ga", "Ga", "As", "Ga", "As", "As", "Ga", "P", "P", "Ga", "Ga", "P", "P", "P", "Ga", "Ga", "Ni", "P", "Ga", "Ni", "Ni", "Ni", "Ni", "Ni", "Ni", "Ni", "Ni", "Ni", "Ni", "Ni", "Ge", "Ge", "Ge", "Ge", "Ge", "Ge", "Ge", "Ge", "Ge", "Ge", "Ge", "Ge", "Ni", "Ni", "Ni", "Ni", "Ni", "Ni", "Ni", "Ni", "Ni", "Ni", "Ni", "Ni", "Ge", "Ge", "Ge", "Ge", "Ge", "Ge", "Ge", "Ge", "Ge", "Ge", "Ge", "Ge", "Ni", "Ni", "Ni", "Ni", "Ni", "Ni", "Ni", "Ni", "Ni", "Ni", "Ni", "Ni", "Ge", "Ge", "Ge", "Ge", "Ge", "Ge", "Ge", "Ge", "Ge", "Ge", "Ge", "Ge", "Ni", "Ni", "Ni", "Ni", "Ni", "Ni", "Ni", "Ni", "Ni", "Ni", "Ni", "Ni", "Ge", "Ge", "Ge", "Ge", "Ge", "Ge", "Ge", "Ge", "Ge", "Ge", "Ge", "Ge", "Ni", "Ni", "Ni", "Ni", "Ni", "Ni"], "cartesian_positions_angstrom": [[-9.291, 10.852, -17.969], [-2.095, 2.549, -17.917], [-2.756, 10.784, -17.87], [-0.181, 5.337, -17.788], [-4.663, 8.159, -17.75], [-7.39, 13.685, -17.797], [2.212, 5.886, -17.307], [0.263, 3.048, -17.252], [-2.257, 8.588, -17.159], [-5.062, 14.235, -17.168], [-7.032, 11.481, -17.131], [-4.318, 5.943, -17.066], [-4.205, 11.698, -16.37], [-10.716, 11.585, -16.352], [0.492, 9.063, -16.265], [-6.158, 9.017, -16.1], [-8.904, 14.54, -16.126], [-1.249, 6.025, -15.695], [-1.208, 3.695, -15.564], [0.991, 6.877, -15.548], [-3.726, 9.445, -15.52], [-6.539, 14.864, -15.353], [-4.928, 7.24, -15.173], [-7.987, 12.603, -15.115], [3.037, 5.52, -15.104], [-8.136, 8.095, -15.045], [-5.983, 11.081, -15.006], [0.884, 2.395, -15.031], [-1.286, 8.285, -14.993], [-3.345, 5.238, -14.692], [-1.804, 10.632, -14.719], [0.756, 4.732, -14.284], [-1.243, 1.939, -14.177], [-3.035, 7.41, -14.102], [-8.222, 10.352, -14.163], [-6.107, 13.052, -13.991], [-6.624, 7.172, -13.667], [-9.557, 12.65, -13.519], [-11.027, 10.811, -13.498], [-4.237, 10.855, -13.498], [-3.868, 4.209, -12.304], [-1.966, 8.271, -12.002], [-1.813, 2.827, -11.978], [0.149, 4.311, -11.877], [-7.934, 9.768, -11.741], [-5.888, 13.781, -11.665], [-9.752, 13.941, -11.57], [-6.066, 8.233, -11.632], [-4.016, 9.551, -11.542], [-7.768, 15.299, -11.482], [-1.948, 6.938, -9.978], [-3.897, 5.516, -10.11], [2.02, 7.08, -9.918], [0.078, 5.71, -9.901], [-5.904, 6.828, -9.781], [-5.9, 12.443, -9.74], [-9.791, 12.572, -9.671], [-7.897, 11.174, -9.77], [-7.838, 16.864, -9.68], [-3.953, 11.108, -9.699], [-1.943, 8.252, -7.948], [-1.942, 2.797, -7.912], [-5.886, 8.219, -7.844], [-5.904, 13.859, -7.831], [-3.93, 4.186, -8.0], [-9.819, 13.933, -7.766], [0.024, 4.254, -7.909], [-7.843, 9.689, -7.85], [-7.844, 15.342, -7.788], [-3.927, 9.658, -7.789], [-7.856, 11.156, -5.899], [-5.896, 12.502, -5.883], [-3.922, 5.578, -5.955], [-1.961, 6.954, -5.928], [-3.932, 11.154, -5.88], [-5.894, 6.918, -5.873], [-0.0, 0.089, -5.852], [-9.813, 12.523, -5.866], [0.01, 5.629, -5.904], [1.972, 6.996, -5.924], [-7.861, 9.732, -3.931], [-5.896, 13.854, -3.931], [-3.93, 4.171, -3.931], [-1.965, 8.293, -3.931], [-3.93, 9.732, -3.931], [-5.896, 8.293, -3.931], [-7.861, 15.294, -3.931], [-9.826, 13.854, -3.931], [0.0, 4.171, -3.931], [-1.965, 2.732, -3.931], [-7.861, 11.171, -1.965], [-5.896, 12.512, -1.965], [-3.93, 5.61, -1.965], [-1.965, 6.951, -1.965], [-3.93, 11.171, -1.965], [-5.896, 6.951, -1.965], [0.0, 0.049, -1.965], [-9.826, 12.512, -1.965], [0.0, 5.61, -1.965], [1.965, 6.951, -1.965], [-7.861, 9.732, 0.0], [-5.896, 13.854, 0.0], [-3.93, 4.171, 0.0], [-1.965, 8.293, 0.0], [-3.93, 9.732, 0.0], [-5.896, 8.293, 0.0], [-7.861, 15.294, 0.0], [-9.826, 13.854, 0.0], [0.0, 4.171, 0.0], [-1.965, 2.732, 0.0], [-7.861, 11.171, 1.965], [-5.896, 12.512, 1.965], [-3.93, 5.61, 1.965], [-1.965, 6.951, 1.965], [-3.93, 11.171, 1.965], [-5.896, 6.951, 1.965], [0.0, 0.049, 1.965], [-9.826, 12.512, 1.965], [0.0, 5.61, 1.965], [1.965, 6.951, 1.965], [-7.861, 9.732, 3.931], [-5.896, 13.854, 3.931], [-3.93, 4.171, 3.931], [-1.965, 8.293, 3.931], [-3.93, 9.732, 3.931], [-5.896, 8.293, 3.931], [-7.861, 15.294, 3.931], [-9.826, 13.854, 3.931], [0.0, 4.171, 3.931], [-1.965, 2.732, 3.931], [-7.86, 11.188, 5.868], [-5.888, 12.516, 5.888], [-3.953, 5.61, 5.902], [-1.988, 6.965, 5.929], [-3.936, 11.148, 5.915], [-5.914, 6.95, 5.893], [-0.003, 0.061, 5.867], [-9.832, 12.525, 5.892], [-0.029, 5.616, 5.899], [1.951, 6.945, 5.861], [-7.864, 15.295, 7.811], [-7.85, 9.763, 7.822], [-0.033, 4.192, 7.878], [-3.973, 4.174, 7.875], [-3.96, 9.726, 7.911], [-2.005, 2.764, 7.767], [-9.857, 13.896, 7.833], [-5.874, 13.88, 7.828], [-5.915, 8.278, 7.86], [-2.0, 8.273, 7.943], [-7.904, 16.837, 9.671], [-7.864, 11.273, 9.72], [1.892, 6.965, 9.68], [-0.058, 5.608, 9.879], [-9.86, 12.554, 9.785], [-3.966, 5.578, 9.872], [-3.966, 11.143, 9.903], [-5.89, 12.582, 9.807], [-5.938, 6.904, 9.804], [-2.006, 6.933, 9.941], [-7.984, 15.348, 11.566], [-1.962, 2.879, 11.48], [-7.838, 9.848, 11.632], [-5.893, 14.023, 11.709], [-5.949, 8.265, 11.716], [-3.93, 9.612, 11.83], [-9.883, 13.801, 11.809], [-0.018, 4.231, 11.911], [-4.04, 4.121, 11.881], [-2.04, 8.03, 12.134], [2.121, 7.129, 13.446], [3.254, 5.262, 13.554], [-7.414, 11.015, 13.7], [-3.744, 5.814, 13.68], [-5.849, 12.897, 13.752], [-6.16, 7.469, 13.969], [-9.512, 12.995, 14.045], [-1.105, 4.653, 14.2], [-4.227, 10.141, 14.197], [-1.881, 7.09, 14.428], [0.314, 7.036, 14.633], [-6.507, 15.072, 14.971], [-11.179, 11.941, 14.995], [-4.115, 12.361, 15.018], [-0.11, 9.194, 15.122], [-6.376, 9.342, 15.137], [-9.176, 14.983, 15.089], [-7.626, 12.996, 15.217], [-1.825, 11.232, 15.196], [-4.35, 7.848, 15.31], [-1.624, 2.531, 15.46], [-8.64, 10.784, 15.781], [0.471, 5.27, 15.912], [-2.352, 9.006, 15.861], [0.722, 2.93, 16.165], [-6.126, 11.407, 16.276], [-3.648, 5.816, 16.328], [-8.127, 8.61, 16.48], [2.768, 5.763, 16.441], [-3.321, 11.566, 17.175], [-8.138, 14.345, 17.196], [-1.089, 6.148, 17.313], [-2.988, 3.298, 17.247], [-5.497, 8.869, 17.287], [-10.212, 11.678, 17.263], [-7.748, 12.145, 17.871], [-0.635, 3.847, 17.877], [-9.674, 9.489, 17.965], [-5.089, 6.7, 18.0], [-3.225, 9.362, 18.028], [1.364, 6.666, 18.008], [-10.083, 13.604, 18.564], [-8.138, 16.298, 18.628], [-0.883, 8.043, 18.607], [-5.33, 10.872, 18.561], [-2.92, 5.209, 18.6], [-7.456, 7.938, 18.679], [-0.65, 1.907, 19.22], [1.243, 4.683, 19.222], [-3.242, 7.467, 19.304], [-7.734, 10.239, 19.215], [-1.336, 10.259, 19.228], [-5.895, 13.052, 19.204], [-8.626, 12.705, 20.141], [-6.638, 15.496, 20.217], [0.521, 7.168, 20.231], [-4.05, 9.932, 20.259], [-1.453, 4.363, 20.183], [-5.968, 7.141, 20.254], [-11.02, 12.165, 20.842], [-9.064, 14.944, 20.803], [-1.837, 6.592, 20.891], [-6.418, 9.37, 20.893], [0.103, 9.398, 20.874], [-4.446, 12.173, 20.859], [-1.526, 2.448, 21.521], [0.414, 5.212, 21.515], [-4.128, 8.001, 21.59], [-8.697, 10.801, 21.511], [-2.159, 10.774, 21.555], [-6.774, 13.545, 21.49], [0.869, 2.981, 22.15], [2.809, 5.756, 22.132], [-1.753, 8.542, 22.186], [-6.31, 11.324, 22.16], [-3.724, 5.758, 22.198], [-8.307, 8.541, 22.167], [-10.161, 11.648, 23.111], [-8.213, 14.428, 23.089], [-0.997, 6.09, 23.158], [-5.587, 8.864, 23.175], [-2.946, 3.308, 23.152], [-3.605, 11.648, 23.145], [-7.769, 12.196, 23.746], [-9.755, 9.404, 23.745], [1.375, 6.616, 23.76], [-3.192, 9.4, 23.797], [-0.571, 3.859, 23.759], [-5.137, 6.638, 23.823], [-10.07, 13.585, 24.412], [-8.115, 16.36, 24.398], [-0.883, 8.032, 24.46], [-5.485, 10.812, 24.446], [-2.87, 5.244, 24.464], [-7.442, 7.999, 24.476], [-0.687, 1.916, 25.046], [1.29, 4.697, 25.086], [-3.273, 7.48, 25.146], [-7.852, 10.241, 25.026], [-1.312, 10.256, 25.1], [-5.928, 13.049, 25.085], [-8.617, 12.724, 26.028], [-6.716, 15.463, 26.027], [0.503, 7.16, 26.106], [-4.107, 9.925, 26.078], [-1.394, 4.396, 26.054], [-5.985, 7.157, 26.142], [-10.992, 12.155, 26.576], [-9.083, 14.93, 26.658], [-1.856, 6.588, 26.736], [-6.491, 9.393, 26.725], [0.177, 9.464, 26.727], [-4.473, 12.187, 26.646]]}}, {"contact_face": "(010)", "contact_strains_percent": [4.7, 1.6], "area_angstrom2": 65.6, "formula": "As21Ga40Ge30Ni32P18", "electron_barrier_eV": 1.1, "hole_barrier_eV": 0.7, "interface_energy_J_per_m2": 1.19, "k_mesh": [6, 2, 1], "largest_force_eV_per_angstrom": 0.04, "relaxation_settled": true, "thickest_mixed_layer_angstrom": 0.7, "contact_atoms": 62, "contact_atoms_over_3.6_angstrom_from_the_semiconductors": 41, "structure_from_the_learned_potential": {"lattice_angstrom": [[0.0, 5.561, 0.0], [-11.791, 0.0, 0.0], [-4.627, -1.213, 39.046]], "species": ["Ge", "Ge", "Ge", "Ge", "Ni", "Ni", "Ni", "Ni", "Ni", "Ni", "Ni", "Ge", "Ni", "Ge", "Ge", "Ge", "Ni", "Ni", "Ni", "Ge", "Ge", "Ge", "Ni", "As", "Ga", "As", "Ga", "Ga", "As", "P", "Ga", "P", "Ga", "P", "Ga", "Ga", "Ga", "Ga", "As", "As", "As", "Ga", "P", "Ga", "P", "Ga", "P", "As", "Ga", "As", "Ga", "As", "Ga", "Ga", "P", "Ga", "P", "Ga", "P", "As", "Ga", "As", "Ga", "As", "Ga", "Ga", "P", "Ga", "P", "Ga", "P", "As", "Ga", "As", "Ga", "As", "Ga", "Ga", "P", "Ga", "P", "Ga", "P", "As", "As", "As", "Ga", "Ga", "Ga", "Ga", "P", "Ga", "P", "Ga", "P", "Ga", "As", "As", "Ga", "Ga", "As", "Ni", "Ge", "Ge", "Ge", "Ni", "Ni", "Ni", "Ga", "Ge", "Ge", "Ni", "Ge", "Ni", "Ge", "Ni", "Ni", "Ni", "Ni", "Ni", "Ge", "Ni", "Ge", "Ge", "Ge", "Ge", "Ge", "Ge", "Ge", "Ni", "Ni", "Ni", "Ni", "Ni", "Ni", "Ni", "Ni", "Ge", "Ge", "Ge", "Ge"], "cartesian_positions_angstrom": [[-4.484, 1.501, -17.088], [-10.398, 1.532, -17.024], [-0.649, 4.278, -17.02], [-6.584, 4.34, -16.991], [-8.136, 2.567, -17.03], [-2.916, 5.332, -16.999], [-2.258, 2.577, -16.957], [-8.836, 5.343, -16.925], [-5.896, 2.594, -15.578], [-5.213, 5.514, -15.471], [-11.063, 5.389, -15.39], [-3.788, 3.688, -15.382], [-11.75, 2.592, -15.351], [-9.521, 3.575, -15.353], [-1.534, 0.854, -15.356], [-7.426, 0.914, -15.29], [-2.324, 2.534, -13.998], [-8.785, 5.252, -13.949], [-3.031, 5.35, -13.886], [-0.801, 4.312, -13.869], [-4.591, 1.533, -13.79], [-10.309, 1.409, -13.757], [-8.18, 2.561, -13.724], [-7.864, 4.263, -12.067], [-5.81, 2.771, -11.971], [-3.867, 4.331, -11.907], [-9.815, 2.725, -11.672], [-2.052, 2.726, -11.579], [-0.011, 4.105, -11.589], [-5.898, 1.453, -9.925], [-7.812, 5.598, -9.908], [-9.776, 1.366, -9.773], [-3.965, 5.619, -9.851], [-1.995, 1.353, -9.711], [-11.781, 5.672, -9.758], [-5.897, 2.709, -7.89], [-9.793, 2.74, -7.835], [-1.976, 2.766, -7.816], [-7.833, 4.176, -7.911], [-3.959, 4.173, -7.882], [-11.772, 4.165, -7.844], [-7.848, 0.038, -5.91], [-9.812, 1.386, -5.887], [-3.94, 0.038, -5.904], [-5.897, 1.391, -5.908], [0.005, 0.051, -5.886], [-1.97, 1.386, -5.882], [-7.861, 4.171, -3.931], [-9.826, 2.732, -3.931], [-3.93, 4.171, -3.931], [-5.896, 2.732, -3.931], [0.0, 4.171, -3.931], [-1.965, 2.732, -3.931], [-7.861, 0.049, -1.965], [-9.826, 1.39, -1.965], [-3.93, 0.049, -1.965], [-5.896, 1.39, -1.965], [0.0, 0.049, -1.965], [-1.965, 1.39, -1.965], [-7.861, 4.171, 0.0], [-9.826, 2.732, 0.0], [-3.93, 4.171, 0.0], [-5.896, 2.732, 0.0], [0.0, 4.171, 0.0], [-1.965, 2.732, 0.0], [-7.861, 0.049, 1.965], [-9.826, 1.39, 1.965], [-3.93, 0.049, 1.965], [-5.896, 1.39, 1.965], [0.0, 0.049, 1.965], [-1.965, 1.39, 1.965], [-7.861, 4.171, 3.931], [-9.826, 2.732, 3.931], [-3.93, 4.171, 3.931], [-5.896, 2.732, 3.931], [0.0, 4.171, 3.931], [-1.965, 2.732, 3.931], [-7.858, 0.028, 5.923], [-9.816, 1.385, 5.904], [-3.953, 0.035, 5.9], [-5.908, 1.391, 5.904], [0.005, 0.054, 5.878], [-1.978, 1.374, 5.866], [-11.786, 4.14, 7.816], [-3.964, 4.17, 7.876], [-7.862, 4.176, 7.934], [-1.994, 2.749, 7.79], [-9.804, 2.736, 7.864], [-5.919, 2.719, 7.883], [-11.769, 5.63, 9.714], [-1.966, 1.344, 9.685], [-3.99, 5.665, 9.818], [-9.792, 1.364, 9.834], [-7.825, 5.552, 9.967], [-5.948, 1.416, 9.87], [-2.015, 2.755, 11.511], [-0.026, 4.185, 11.658], [-3.957, 4.203, 11.726], [-10.262, 2.242, 11.955], [-5.785, 2.538, 12.001], [-7.77, 4.296, 12.151], [-9.849, 4.136, 13.486], [-0.258, 5.274, 13.833], [-6.271, 5.286, 13.887], [-2.526, 2.434, 13.863], [-4.76, 1.465, 13.977], [-4.056, 4.268, 14.05], [-10.495, 1.394, 14.079], [-8.376, 2.442, 14.208], [-9.173, 5.64, 15.389], [-11.21, 3.184, 15.376], [-1.679, 4.14, 15.405], [-3.226, 0.373, 15.435], [-0.99, 1.373, 15.441], [-5.381, 3.066, 15.52], [-6.908, 1.289, 15.6], [-7.516, 4.117, 15.73], [-10.518, 1.397, 16.964], [-3.903, 4.192, 17.044], [-4.592, 1.416, 17.135], [-2.316, 2.449, 17.098], [-9.85, 4.157, 17.182], [-0.317, 5.224, 17.095], [-8.285, 2.411, 17.204], [-6.138, 5.248, 17.233], [-11.198, 3.036, 18.748], [-5.254, 3.107, 18.758], [-9.201, 0.335, 18.739], [-3.248, 0.294, 18.751], [-7.579, 4.156, 18.761], [-1.673, 4.14, 18.725], [-6.858, 1.38, 18.789], [-0.982, 1.343, 18.762], [-9.836, 4.16, 20.356], [-3.908, 4.172, 20.428], [-10.54, 1.389, 20.436], [-4.611, 1.386, 20.388], [-6.202, 5.228, 20.416], [-0.334, 5.198, 20.414], [-8.235, 2.448, 20.416], [-2.32, 2.464, 20.404]]}, "structure_relaxed_in_r2scan": {"lattice_angstrom": [[0.0, 5.561, 0.0], [-11.791, 0.0, 0.0], [-4.623, -1.223, 38.993]], "species": ["Ge", "Ge", "Ge", "Ge", "Ni", "Ni", "Ni", "Ni", "Ni", "Ni", "Ni", "Ge", "Ni", "Ge", "Ge", "Ge", "Ni", "Ni", "Ni", "Ge", "Ge", "Ge", "Ni", "As", "Ga", "As", "Ga", "Ga", "As", "P", "Ga", "P", "Ga", "P", "Ga", "Ga", "Ga", "Ga", "As", "As", "As", "Ga", "P", "Ga", "P", "Ga", "P", "As", "Ga", "As", "Ga", "As", "Ga", "Ga", "P", "Ga", "P", "Ga", "P", "As", "Ga", "As", "Ga", "As", "Ga", "Ga", "P", "Ga", "P", "Ga", "P", "As", "Ga", "As", "Ga", "As", "Ga", "Ga", "P", "Ga", "P", "Ga", "P", "As", "As", "As", "Ga", "Ga", "Ga", "Ga", "P", "Ga", "P", "Ga", "P", "Ga", "As", "As", "Ga", "Ga", "As", "Ni", "Ge", "Ge", "Ge", "Ni", "Ni", "Ni", "Ga", "Ge", "Ge", "Ni", "Ge", "Ni", "Ge", "Ni", "Ni", "Ni", "Ni", "Ni", "Ge", "Ni", "Ge", "Ge", "Ge", "Ge", "Ge", "Ge", "Ge", "Ni", "Ni", "Ni", "Ni", "Ni", "Ni", "Ni", "Ni", "Ge", "Ge", "Ge", "Ge"], "cartesian_positions_angstrom": [[-4.457, 1.506, -17.077], [-10.404, 1.552, -17.006], [-0.648, 4.284, -17.014], [-6.62, 4.365, -16.966], [-8.138, 2.565, -17.062], [-2.902, 5.345, -16.987], [-2.247, 2.578, -16.947], [-8.845, 5.356, -16.889], [-5.884, 2.605, -15.616], [-5.225, 5.527, -15.483], [-11.05, 5.366, -15.397], [-3.776, 3.719, -15.375], [-11.755, 2.608, -15.337], [-9.516, 3.561, -15.346], [-1.502, 0.852, -15.335], [-7.424, 0.957, -15.304], [-2.316, 2.538, -14.011], [-8.767, 5.273, -13.975], [-3.022, 5.362, -13.869], [-0.785, 4.325, -13.86], [-4.571, 1.562, -13.824], [-10.349, 1.388, -13.766], [-8.218, 2.535, -13.669], [-7.853, 4.263, -12.074], [-5.805, 2.767, -11.987], [-3.872, 4.329, -11.902], [-9.808, 2.743, -11.66], [-2.067, 2.69, -11.607], [-0.024, 4.083, -11.574], [-5.897, 1.455, -9.924], [-7.819, 5.601, -9.915], [-9.785, 1.364, -9.773], [-3.967, 5.619, -9.845], [-1.996, 1.346, -9.714], [-11.785, 5.667, -9.758], [-5.905, 2.706, -7.894], [-9.794, 2.739, -7.836], [-1.977, 2.76, -7.82], [-7.837, 4.18, -7.914], [-3.961, 4.167, -7.882], [-11.776, 4.161, -7.843], [-7.851, 0.04, -5.916], [-9.814, 1.387, -5.885], [-3.94, 0.04, -5.908], [-5.898, 1.391, -5.906], [0.005, 0.052, -5.891], [-1.97, 1.384, -5.882], [-7.861, 4.171, -3.931], [-9.826, 2.732, -3.931], [-3.93, 4.171, -3.931], [-5.896, 2.732, -3.931], [0.0, 4.171, -3.931], [-1.965, 2.732, -3.931], [-7.861, 0.049, -1.965], [-9.826, 1.39, -1.965], [-3.93, 0.049, -1.965], [-5.896, 1.39, -1.965], [0.0, 0.049, -1.965], [-1.965, 1.39, -1.965], [-7.861, 4.171, 0.0], [-9.826, 2.732, 0.0], [-3.93, 4.171, 0.0], [-5.896, 2.732, 0.0], [0.0, 4.171, 0.0], [-1.965, 2.732, 0.0], [-7.861, 0.049, 1.965], [-9.826, 1.39, 1.965], [-3.93, 0.049, 1.965], [-5.896, 1.39, 1.965], [0.0, 0.049, 1.965], [-1.965, 1.39, 1.965], [-7.861, 4.171, 3.931], [-9.826, 2.732, 3.931], [-3.93, 4.171, 3.931], [-5.896, 2.732, 3.931], [0.0, 4.171, 3.931], [-1.965, 2.732, 3.931], [-7.859, 0.038, 5.923], [-9.814, 1.391, 5.906], [-3.951, 0.041, 5.901], [-5.907, 1.395, 5.906], [0.011, 0.057, 5.882], [-1.974, 1.375, 5.866], [-11.779, 4.136, 7.813], [-3.961, 4.167, 7.872], [-7.864, 4.182, 7.931], [-1.987, 2.751, 7.786], [-9.799, 2.726, 7.877], [-5.927, 2.723, 7.888], [-11.765, 5.632, 9.708], [-1.955, 1.349, 9.668], [-3.973, 5.668, 9.804], [-9.788, 1.357, 9.852], [-7.809, 5.541, 9.982], [-5.93, 1.412, 9.869], [-2.026, 2.734, 11.518], [-0.069, 4.195, 11.653], [-3.943, 4.23, 11.718], [-10.316, 2.249, 11.965], [-5.748, 2.56, 11.993], [-7.732, 4.281, 12.191], [-9.874, 4.166, 13.46], [-0.266, 5.305, 13.809], [-6.262, 5.286, 13.936], [-2.527, 2.44, 13.869], [-4.762, 1.469, 13.977], [-4.059, 4.264, 14.06], [-10.499, 1.392, 14.089], [-8.392, 2.464, 14.202], [-9.169, 5.627, 15.376], [-11.196, 3.203, 15.372], [-1.67, 4.145, 15.4], [-3.223, 0.376, 15.442], [-0.982, 1.388, 15.435], [-5.391, 3.071, 15.516], [-6.912, 1.303, 15.609], [-7.52, 4.112, 15.764], [-10.522, 1.398, 16.957], [-3.878, 4.19, 17.026], [-4.594, 1.433, 17.146], [-2.312, 2.429, 17.091], [-9.845, 4.169, 17.181], [-0.302, 5.229, 17.072], [-8.304, 2.404, 17.192], [-6.118, 5.252, 17.219], [-11.19, 3.03, 18.733], [-5.26, 3.122, 18.737], [-9.194, 0.329, 18.729], [-3.232, 0.286, 18.717], [-7.572, 4.144, 18.741], [-1.664, 4.135, 18.686], [-6.863, 1.375, 18.786], [-0.976, 1.339, 18.781], [-9.84, 4.166, 20.344], [-3.906, 4.19, 20.392], [-10.532, 1.402, 20.43], [-4.605, 1.389, 20.322], [-6.19, 5.229, 20.387], [-0.325, 5.184, 20.388], [-8.242, 2.456, 20.397], [-2.335, 2.486, 20.371]]}}, {"contact_face": "(100)", "contact_strains_percent": [-2.2, -7.0], "area_angstrom2": 109.3, "formula": "As35Ga76Ge60Ni74P40", "electron_barrier_eV": 1.0, "hole_barrier_eV": 0.8, "interface_energy_J_per_m2": 1.15, "rough_electron_barriers_at_the_semiconductors_upper_and_lower_faces_from_the_field_in_its_middle_eV": [0.95, 1.06], "k_mesh": [4, 2, 1], "largest_force_eV_per_angstrom": 0.076, "relaxation_settled": true, "thickest_mixed_layer_angstrom": 0.2, "contact_atoms": 134, "contact_atoms_over_3.6_angstrom_from_the_semiconductors": 88, "structure_from_the_learned_potential": {"lattice_angstrom": [[-7.861, 5.561, 0.0], [-3.93, -11.122, 0.0], [0.515, 3.153, 45.057]], "species": ["Ni", "Ni", "Ni", "Ni", "Ni", "Ni", "Ni", "Ni", "Ni", "Ni", "Ni", "Ni", "Ge", "Ge", "Ge", "Ge", "Ge", "Ge", "Ge", "Ge", "Ge", "Ge", "Ge", "Ge", "Ni", "Ni", "Ni", "Ni", "Ni", "Ni", "Ni", "Ni", "Ni", "Ni", "Ni", "Ga", "Ni", "Ni", "Ga", "Ga", "P", "P", "Ga", "P", "Ga", "P", "Ga", "P", "Ga", "As", "Ga", "As", "Ga", "Ga", "As", "As", "As", "Ga", "P", "P", "P", "P", "Ga", "Ga", "Ga", "P", "Ga", "Ga", "Ga", "Ga", "Ga", "Ga", "Ga", "As", "As", "As", "As", "As", "Ga", "P", "Ga", "P", "Ga", "P", "Ga", "P", "Ga", "P", "As", "Ga", "As", "Ga", "As", "Ga", "As", "Ga", "As", "Ga", "Ga", "P", "Ga", "P", "Ga", "P", "Ga", "P", "Ga", "P", "As", "Ga", "As", "Ga", "As", "Ga", "As", "Ga", "As", "Ga", "Ga", "P", "Ga", "P", "Ga", "P", "Ga", "P", "Ga", "P", "As", "Ga", "As", "Ga", "As", "Ga", "As", "Ga", "As", "Ga", "Ga", "P", "Ga", "P", "Ga", "P", "Ga", "P", "Ga", "P", "As", "As", "As", "As", "As", "Ga", "Ga", "Ga", "Ga", "Ga", "Ga", "Ga", "Ga", "Ga", "Ga", "P", "P", "P", "P", "P", "As", "As", "As", "Ga", "Ga", "As", "Ga", "As", "Ga", "Ga", "Ga", "P", "Ga", "P", "Ga", "Ga", "Ni", "P", "P", "Ga", "P", "Ni", "Ni", "Ni", "Ni", "Ni", "Ni", "Ni", "Ni", "Ni", "Ni", "Ni", "Ni", "Ge", "Ge", "Ge", "Ge", "Ge", "Ge", "Ge", "Ge", "Ge", "Ge", "Ge", "Ge", "Ni", "Ni", "Ni", "Ni", "Ni", "Ni", "Ni", "Ni", "Ni", "Ni", "Ni", "Ni", "Ge", "Ge", "Ge", "Ge", "Ge", "Ge", "Ge", "Ge", "Ge", "Ge", "Ge", "Ge", "Ni", "Ni", "Ni", "Ni", "Ni", "Ni", "Ni", "Ni", "Ni", "Ni", "Ni", "Ni", "Ge", "Ge", "Ge", "Ge", "Ge", "Ge", "Ge", "Ge", "Ge", "Ge", "Ge", "Ge", "Ni", "Ni", "Ni", "Ni", "Ni", "Ni", "Ni", "Ni", "Ni", "Ni", "Ni", "Ni", "Ge", "Ge", "Ge", "Ge", "Ge", "Ge", "Ge", "Ge", "Ge", "Ge", "Ge", "Ge"], "cartesian_positions_angstrom": [[-3.099, -2.207, -18.435], [-8.348, 1.432, -18.465], [-9.053, -4.99, -18.431], [-3.77, -8.65, -18.355], [-5.746, -0.304, -18.342], [-6.38, -6.879, -18.305], [-7.592, 5.338, -18.358], [-8.189, -1.195, -18.377], [-3.032, -4.854, -18.375], [-5.712, -2.959, -18.332], [-5.019, 3.529, -18.244], [-2.338, 1.612, -18.215], [-0.99, -2.136, -17.381], [-6.998, -4.85, -17.352], [-6.35, 1.716, -17.32], [-9.517, -2.989, -17.311], [-3.666, -0.272, -17.216], [-4.287, -6.549, -17.204], [-9.252, 0.156, -16.729], [-3.946, -3.461, -16.693], [-4.463, -9.891, -16.509], [-7.326, -8.097, -16.479], [-6.576, -1.453, -16.479], [-9.798, -5.973, -16.428], [-6.04, -3.522, -15.806], [-7.975, 4.688, -15.722], [-5.567, 3.015, -15.584], [-2.536, -1.839, -15.608], [-2.684, 0.909, -15.542], [-3.26, -7.88, -15.545], [-8.677, -1.857, -15.528], [-5.398, 0.404, -15.505], [-6.096, -6.091, -15.456], [-8.004, 2.068, -15.378], [-8.271, -4.41, -15.264], [-5.427, -8.203, -14.671], [-9.798, 0.23, -14.566], [-3.988, -3.675, -14.408], [-8.158, -6.536, -14.228], [-7.488, -0.269, -14.145], [-9.926, -3.589, -14.096], [-1.877, -3.247, -14.06], [-3.854, -0.585, -14.012], [-6.209, 1.77, -13.951], [-4.065, -6.042, -13.918], [-6.083, -4.375, -13.871], [-11.591, -5.341, -13.684], [-1.996, 1.106, -13.324], [-9.789, -2.735, -11.886], [-7.778, -1.333, -11.911], [-5.954, -2.986, -11.837], [-7.918, -7.007, -11.83], [-1.868, -2.656, -11.765], [-5.916, 2.673, -11.725], [-4.003, -1.481, -11.777], [-7.724, 4.269, -11.733], [-3.99, -7.008, -11.7], [-5.98, -8.43, -11.574], [-1.939, -4.162, -9.9], [-9.789, -4.085, -9.879], [-5.926, -4.214, -9.824], [-5.895, 1.358, -9.785], [-7.907, -5.517, -9.868], [-7.837, 0.033, -9.876], [-3.925, -5.492, -9.83], [-1.964, 1.325, -9.684], [-3.948, 0.018, -9.819], [-7.79, 5.654, -9.774], [-1.939, -2.827, -7.9], [-5.916, -2.833, -7.873], [-9.815, -2.797, -7.878], [-5.891, 2.748, -7.849], [-5.897, -8.365, -7.811], [-7.866, -6.937, -7.884], [-7.858, -1.369, -7.893], [-3.922, -6.928, -7.862], [-3.933, -1.425, -7.882], [-7.846, 4.188, -7.847], [-7.876, -5.52, -5.901], [-5.884, 1.38, -5.901], [-7.854, 0.04, -5.901], [-9.832, -4.161, -5.913], [-3.924, -5.512, -5.89], [-1.969, 1.389, -5.875], [-3.925, 0.023, -5.904], [-5.906, -4.181, -5.904], [-3.929, -11.074, -5.88], [-1.954, -4.171, -5.918], [-7.861, -6.951, -3.931], [-5.896, 2.732, -3.931], [-7.861, -1.39, -3.931], [-9.826, -2.83, -3.931], [-3.93, -6.951, -3.931], [-5.896, -8.391, -3.931], [-3.93, -1.39, -3.931], [-5.896, -2.83, -3.931], [-7.861, 4.171, -3.931], [-1.965, -2.83, -3.931], [-7.861, -5.512, -1.965], [-5.896, 1.39, -1.965], [-7.861, 0.049, -1.965], [-9.826, -4.171, -1.965], [-3.93, -5.512, -1.965], [-1.965, 1.39, -1.965], [-3.93, 0.049, -1.965], [-5.896, -4.171, -1.965], [-3.93, -11.073, -1.965], [-1.965, -4.171, -1.965], [-7.861, -6.951, 0.0], [-5.896, 2.732, 0.0], [-7.861, -1.39, 0.0], [-9.826, -2.83, 0.0], [-3.93, -6.951, 0.0], [-5.896, -8.391, 0.0], [-3.93, -1.39, 0.0], [-5.896, -2.83, 0.0], [-7.861, 4.171, 0.0], [-1.965, -2.83, 0.0], [-7.861, -5.512, 1.965], [-5.896, 1.39, 1.965], [-7.861, 0.049, 1.965], [-9.826, -4.171, 1.965], [-3.93, -5.512, 1.965], [-1.965, 1.39, 1.965], [-3.93, 0.049, 1.965], [-5.896, -4.171, 1.965], [-3.93, -11.073, 1.965], [-1.965, -4.171, 1.965], [-7.861, -6.951, 3.931], [-5.896, 2.732, 3.931], [-7.861, -1.39, 3.931], [-9.826, -2.83, 3.931], [-3.93, -6.951, 3.931], [-5.896, -8.391, 3.931], [-3.93, -1.39, 3.931], [-5.896, -2.83, 3.931], [-7.861, 4.171, 3.931], [-1.965, -2.83, 3.931], [-7.859, -5.535, 5.906], [-5.904, 1.382, 5.897], [-7.87, 0.035, 5.897], [-9.822, -4.182, 5.911], [-3.924, -5.523, 5.871], [-1.978, 1.384, 5.92], [-3.936, 0.03, 5.903], [-5.892, -4.187, 5.885], [-3.934, -11.077, 5.891], [-1.964, -4.166, 5.903], [-3.94, -7.004, 7.786], [-7.863, -1.424, 7.847], [-3.931, -1.41, 7.869], [-7.849, 4.192, 7.862], [-7.872, -6.973, 7.882], [-5.903, -2.842, 7.845], [-5.903, 2.734, 7.855], [-1.945, -2.808, 7.866], [-9.822, -2.852, 7.891], [-5.915, -8.411, 7.909], [-3.939, -5.492, 9.654], [-7.837, 0.009, 9.791], [-7.873, 5.631, 9.829], [-3.944, 0.022, 9.835], [-7.892, -5.547, 9.847], [-1.952, -4.239, 9.775], [-5.929, -4.223, 9.787], [-5.91, 1.36, 9.807], [-9.816, -4.172, 9.906], [-1.986, 1.364, 9.919], [-3.862, -6.977, 11.515], [-7.915, 4.148, 11.748], [-3.951, -1.552, 11.739], [-5.972, -2.927, 11.762], [-5.925, 2.666, 11.773], [-7.909, -7.023, 11.822], [-1.956, -2.981, 11.76], [-7.776, -1.27, 11.855], [-5.851, -8.316, 11.842], [-9.714, -2.754, 11.848], [-4.167, -5.853, 13.539], [-6.081, -4.371, 13.692], [-1.0, -0.553, 13.805], [-6.111, 1.704, 13.933], [-3.889, -0.821, 14.025], [-7.555, -0.229, 14.112], [-4.007, -3.36, 14.152], [-1.875, -3.75, 14.1], [-9.668, -3.308, 14.15], [-8.018, -6.548, 14.206], [-5.455, -8.501, 14.282], [-8.125, -4.403, 15.162], [-3.488, -7.972, 15.168], [-2.388, 0.786, 15.268], [-5.759, -6.446, 15.312], [-7.881, 2.084, 15.29], [-2.241, -1.904, 15.401], [-3.035, -5.394, 15.473], [-5.215, 0.38, 15.458], [-8.664, -1.834, 15.486], [-5.435, 2.976, 15.537], [-7.716, 4.603, 15.726], [-5.861, -3.696, 15.696], [-6.408, -1.569, 16.268], [-7.154, -8.28, 16.298], [-9.566, -5.984, 16.341], [-4.242, -9.949, 16.36], [-3.771, -3.422, 16.523], [-8.915, 0.209, 16.58], [-3.433, -0.319, 17.028], [-4.089, -6.681, 17.111], [-6.804, -5.035, 17.209], [-9.373, -3.076, 17.249], [-6.16, 1.642, 17.263], [-0.837, -2.207, 17.306], [-2.132, 1.505, 18.054], [-4.818, 3.448, 18.148], [-2.831, -4.904, 18.205], [-6.164, -7.039, 18.141], [-7.993, -1.281, 18.206], [-5.51, -0.431, 18.156], [-5.521, -3.069, 18.179], [-7.41, 5.272, 18.276], [-3.626, -8.712, 18.232], [-2.956, -2.244, 18.307], [-8.844, -5.081, 18.349], [-8.153, 1.378, 18.403], [-10.141, -1.378, 19.306], [-6.853, 3.264, 19.36], [-7.548, -3.289, 19.333], [-4.217, 1.381, 19.24], [-4.939, -5.124, 19.262], [-1.656, -0.438, 19.302], [-1.993, -3.698, 20.022], [-10.512, -4.607, 20.027], [-7.164, -0.066, 20.005], [-7.835, -6.549, 19.963], [-4.64, -1.866, 19.957], [-5.28, -8.384, 19.942], [-3.28, -5.521, 21.021], [-7.868, 4.681, 21.048], [-8.498, -1.85, 21.051], [-5.17, 2.759, 21.027], [-5.866, -3.704, 21.021], [-2.618, 0.973, 21.04], [-7.734, 1.976, 21.087], [-8.4, -4.53, 21.09], [-5.092, 0.145, 21.06], [-5.772, -6.352, 21.061], [-2.559, -1.665, 21.069], [-3.206, -8.156, 21.078], [-9.054, 0.17, 22.12], [-9.679, -6.341, 22.108], [-6.401, -1.684, 22.129], [-7.048, -8.134, 22.139], [-3.8, -3.502, 22.131], [-4.473, -9.989, 22.14], [-0.869, -2.138, 22.784], [-9.381, -3.095, 22.804], [-6.063, 1.561, 22.803], [-6.724, -4.918, 22.805], [-3.47, -0.261, 22.825], [-4.137, -6.742, 22.816], [-2.864, -4.934, 23.848], [-7.405, 5.234, 23.824], [-8.087, -1.285, 23.83], [-4.767, 3.395, 23.871], [-5.464, -3.114, 23.864], [-2.209, 1.569, 23.877], [-8.171, 1.408, 23.866], [-8.797, -5.117, 23.888], [-5.547, -0.458, 23.908], [-6.207, -6.911, 23.927], [-2.938, -2.287, 23.919], [-3.609, -8.767, 23.901], [-10.186, -1.389, 24.928], [-6.856, 3.203, 24.902], [-7.544, -3.304, 24.972], [-4.29, 1.382, 24.973], [-4.931, -5.12, 25.014], [-1.634, -0.47, 24.906], [-1.95, -3.733, 25.619], [-10.466, -4.642, 25.595], [-7.238, -0.045, 25.583], [-7.842, -6.485, 25.69], [-4.624, -1.875, 25.646], [-5.249, -8.332, 25.657]]}, "structure_relaxed_in_r2scan": {"lattice_angstrom": [[-7.861, 5.561, 0.0], [-3.93, -11.122, 0.0], [0.491, 3.138, 45.087]], "species": ["Ni", "Ni", "Ni", "Ni", "Ni", "Ni", "Ni", "Ni", "Ni", "Ni", "Ni", "Ni", "Ge", "Ge", "Ge", "Ge", "Ge", "Ge", "Ge", "Ge", "Ge", "Ge", "Ge", "Ge", "Ni", "Ni", "Ni", "Ni", "Ni", "Ni", "Ni", "Ni", "Ni", "Ni", "Ni", "Ga", "Ni", "Ni", "Ga", "Ga", "P", "P", "Ga", "P", "Ga", "P", "Ga", "P", "Ga", "As", "Ga", "As", "Ga", "Ga", "As", "As", "As", "Ga", "P", "P", "P", "P", "Ga", "Ga", "Ga", "P", "Ga", "Ga", "Ga", "Ga", "Ga", "Ga", "Ga", "As", "As", "As", "As", "As", "Ga", "P", "Ga", "P", "Ga", "P", "Ga", "P", "Ga", "P", "As", "Ga", "As", "Ga", "As", "Ga", "As", "Ga", "As", "Ga", "Ga", "P", "Ga", "P", "Ga", "P", "Ga", "P", "Ga", "P", "As", "Ga", "As", "Ga", "As", "Ga", "As", "Ga", "As", "Ga", "Ga", "P", "Ga", "P", "Ga", "P", "Ga", "P", "Ga", "P", "As", "Ga", "As", "Ga", "As", "Ga", "As", "Ga", "As", "Ga", "Ga", "P", "Ga", "P", "Ga", "P", "Ga", "P", "Ga", "P", "As", "As", "As", "As", "As", "Ga", "Ga", "Ga", "Ga", "Ga", "Ga", "Ga", "Ga", "Ga", "Ga", "P", "P", "P", "P", "P", "As", "As", "As", "Ga", "Ga", "As", "Ga", "As", "Ga", "Ga", "Ga", "P", "Ga", "P", "Ga", "Ga", "Ni", "P", "P", "Ga", "P", "Ni", "Ni", "Ni", "Ni", "Ni", "Ni", "Ni", "Ni", "Ni", "Ni", "Ni", "Ni", "Ge", "Ge", "Ge", "Ge", "Ge", "Ge", "Ge", "Ge", "Ge", "Ge", "Ge", "Ge", "Ni", "Ni", "Ni", "Ni", "Ni", "Ni", "Ni", "Ni", "Ni", "Ni", "Ni", "Ni", "Ge", "Ge", "Ge", "Ge", "Ge", "Ge", "Ge", "Ge", "Ge", "Ge", "Ge", "Ge", "Ni", "Ni", "Ni", "Ni", "Ni", "Ni", "Ni", "Ni", "Ni", "Ni", "Ni", "Ni", "Ge", "Ge", "Ge", "Ge", "Ge", "Ge", "Ge", "Ge", "Ge", "Ge", "Ge", "Ge", "Ni", "Ni", "Ni", "Ni", "Ni", "Ni", "Ni", "Ni", "Ni", "Ni", "Ni", "Ni", "Ge", "Ge", "Ge", "Ge", "Ge", "Ge", "Ge", "Ge", "Ge", "Ge", "Ge", "Ge"], "cartesian_positions_angstrom": [[-3.102, -2.208, -18.441], [-8.331, 1.424, -18.489], [-9.053, -4.981, -18.425], [-3.731, -8.662, -18.336], [-5.733, -0.293, -18.352], [-6.358, -6.87, -18.298], [-7.571, 5.328, -18.371], [-8.153, -1.181, -18.4], [-3.004, -4.849, -18.389], [-5.721, -2.927, -18.341], [-5.01, 3.542, -18.232], [-2.319, 1.622, -18.188], [-0.976, -2.136, -17.4], [-6.987, -4.823, -17.36], [-6.352, 1.734, -17.313], [-9.466, -2.958, -17.301], [-3.65, -0.258, -17.226], [-4.238, -6.544, -17.185], [-9.252, 0.152, -16.736], [-3.971, -3.468, -16.725], [-4.444, -9.928, -16.485], [-7.318, -8.077, -16.457], [-6.583, -1.424, -16.487], [-9.793, -5.958, -16.408], [-6.048, -3.486, -15.803], [-7.953, 4.642, -15.731], [-5.554, 3.032, -15.597], [-2.568, -1.861, -15.628], [-2.682, 0.922, -15.546], [-3.221, -7.926, -15.528], [-8.651, -1.816, -15.517], [-5.394, 0.422, -15.484], [-6.085, -6.056, -15.44], [-7.998, 2.058, -15.321], [-8.294, -4.368, -15.28], [-5.415, -8.201, -14.672], [-9.765, 0.232, -14.567], [-3.969, -3.779, -14.46], [-8.138, -6.499, -14.236], [-7.442, -0.258, -14.146], [-9.975, -3.669, -14.058], [-1.899, -3.234, -14.059], [-3.824, -0.591, -14.017], [-6.196, 1.818, -13.953], [-4.027, -6.11, -13.952], [-6.078, -4.352, -13.874], [-11.652, -5.395, -13.687], [-2.025, 1.128, -13.316], [-9.802, -2.75, -11.887], [-7.79, -1.333, -11.916], [-5.97, -2.987, -11.815], [-7.937, -6.989, -11.827], [-1.902, -2.665, -11.751], [-5.936, 2.686, -11.71], [-4.028, -1.473, -11.771], [-7.772, 4.263, -11.707], [-4.004, -7.019, -11.701], [-6.002, -8.417, -11.571], [-1.942, -4.167, -9.888], [-9.801, -4.09, -9.87], [-5.93, -4.217, -9.808], [-5.904, 1.361, -9.779], [-7.915, -5.508, -9.865], [-7.844, 0.034, -9.875], [-3.928, -5.488, -9.838], [-1.993, 1.33, -9.688], [-3.968, 0.014, -9.811], [-7.812, 5.669, -9.768], [-1.944, -2.842, -7.893], [-5.918, -2.845, -7.859], [-9.821, -2.81, -7.872], [-5.898, 2.733, -7.836], [-5.908, -8.38, -7.806], [-7.876, -6.948, -7.883], [-7.863, -1.382, -7.884], [-3.933, -6.941, -7.868], [-3.937, -1.436, -7.862], [-7.85, 4.18, -7.841], [-7.872, -5.515, -5.906], [-5.891, 1.38, -5.887], [-7.859, 0.047, -5.906], [-9.83, -4.162, -5.904], [-3.927, -5.512, -5.9], [-1.971, 1.384, -5.868], [-3.93, 0.032, -5.906], [-5.904, -4.18, -5.891], [-3.929, -11.069, -5.885], [-1.96, -4.168, -5.906], [-7.861, -6.951, -3.931], [-5.896, 2.732, -3.931], [-7.861, -1.39, -3.931], [-9.826, -2.83, -3.931], [-3.93, -6.951, -3.931], [-5.896, -8.391, -3.931], [-3.93, -1.39, -3.931], [-5.896, -2.83, -3.931], [-7.861, 4.171, -3.931], [-1.965, -2.83, -3.931], [-7.861, -5.512, -1.965], [-5.896, 1.39, -1.965], [-7.861, 0.049, -1.965], [-9.826, -4.171, -1.965], [-3.93, -5.512, -1.965], [-1.965, 1.39, -1.965], [-3.93, 0.049, -1.965], [-5.896, -4.171, -1.965], [-3.93, -11.073, -1.965], [-1.965, -4.171, -1.965], [-7.861, -6.951, 0.0], [-5.896, 2.732, 0.0], [-7.861, -1.39, 0.0], [-9.826, -2.83, 0.0], [-3.93, -6.951, 0.0], [-5.896, -8.391, 0.0], [-3.93, -1.39, 0.0], [-5.896, -2.83, 0.0], [-7.861, 4.171, 0.0], [-1.965, -2.83, 0.0], [-7.861, -5.512, 1.965], [-5.896, 1.39, 1.965], [-7.861, 0.049, 1.965], [-9.826, -4.171, 1.965], [-3.93, -5.512, 1.965], [-1.965, 1.39, 1.965], [-3.93, 0.049, 1.965], [-5.896, -4.171, 1.965], [-3.93, -11.073, 1.965], [-1.965, -4.171, 1.965], [-7.861, -6.951, 3.931], [-5.896, 2.732, 3.931], [-7.861, -1.39, 3.931], [-9.826, -2.83, 3.931], [-3.93, -6.951, 3.931], [-5.896, -8.391, 3.931], [-3.93, -1.39, 3.931], [-5.896, -2.83, 3.931], [-7.861, 4.171, 3.931], [-1.965, -2.83, 3.931], [-7.86, -5.519, 5.903], [-5.901, 1.39, 5.89], [-7.868, 0.051, 5.893], [-9.822, -4.173, 5.901], [-3.925, -5.509, 5.873], [-1.973, 1.394, 5.911], [-3.933, 0.048, 5.895], [-5.894, -4.18, 5.877], [-3.933, -11.064, 5.891], [-1.963, -4.16, 5.894], [-3.935, -6.977, 7.803], [-7.864, -1.403, 7.849], [-3.937, -1.385, 7.863], [-7.849, 4.214, 7.872], [-7.864, -6.952, 7.882], [-5.904, -2.83, 7.824], [-5.9, 2.753, 7.835], [-1.948, -2.791, 7.845], [-9.821, -2.844, 7.879], [-5.908, -8.4, 7.898], [-3.936, -5.46, 9.68], [-7.836, 0.056, 9.788], [-7.871, 5.659, 9.849], [-3.946, 0.066, 9.827], [-7.886, -5.52, 9.857], [-1.948, -4.201, 9.744], [-5.93, -4.19, 9.754], [-5.908, 1.4, 9.775], [-9.804, -4.142, 9.89], [-1.981, 1.401, 9.904], [-3.85, -6.953, 11.539], [-7.914, 4.163, 11.752], [-3.938, -1.493, 11.711], [-5.955, -2.867, 11.707], [-5.93, 2.69, 11.746], [-7.914, -6.993, 11.833], [-1.96, -2.946, 11.732], [-7.767, -1.235, 11.842], [-5.85, -8.296, 11.846], [-9.704, -2.736, 11.83], [-4.208, -5.809, 13.563], [-6.031, -4.285, 13.613], [-0.944, -0.555, 13.845], [-6.065, 1.735, 13.914], [-3.842, -0.826, 14.034], [-7.514, -0.24, 14.114], [-4.001, -3.326, 14.193], [-1.907, -3.737, 14.055], [-9.638, -3.279, 14.128], [-7.983, -6.548, 14.239], [-5.436, -8.528, 14.274], [-8.147, -4.38, 15.193], [-3.465, -7.99, 15.174], [-2.37, 0.779, 15.29], [-5.736, -6.539, 15.361], [-7.888, 2.05, 15.185], [-2.228, -1.928, 15.405], [-3.059, -5.427, 15.507], [-5.242, 0.352, 15.428], [-8.668, -1.814, 15.486], [-5.429, 2.973, 15.54], [-7.706, 4.553, 15.752], [-5.875, -3.715, 15.671], [-6.424, -1.595, 16.243], [-7.154, -8.3, 16.281], [-9.572, -5.979, 16.293], [-4.214, -9.996, 16.358], [-3.786, -3.449, 16.518], [-8.91, 0.239, 16.561], [-3.436, -0.314, 17.033], [-4.084, -6.714, 17.142], [-6.811, -5.033, 17.2], [-9.36, -3.068, 17.224], [-6.188, 1.64, 17.232], [-0.826, -2.244, 17.329], [-2.125, 1.492, 18.046], [-4.841, 3.445, 18.113], [-2.822, -4.914, 18.21], [-6.185, -7.039, 18.154], [-7.999, -1.285, 18.201], [-5.538, -0.438, 18.137], [-5.549, -3.065, 18.162], [-7.414, 5.246, 18.298], [-3.599, -8.749, 18.239], [-2.975, -2.263, 18.294], [-8.871, -5.087, 18.324], [-8.142, 1.336, 18.444], [-10.131, -1.389, 19.317], [-6.852, 3.244, 19.368], [-7.567, -3.305, 19.323], [-4.225, 1.376, 19.216], [-4.954, -5.126, 19.242], [-1.666, -0.454, 19.286], [-2.003, -3.696, 20.02], [-10.514, -4.62, 20.033], [-7.152, -0.094, 20.021], [-7.849, -6.558, 19.935], [-4.65, -1.874, 19.936], [-5.277, -8.4, 19.925], [-3.302, -5.522, 21.023], [-7.88, 4.675, 21.063], [-8.492, -1.874, 21.082], [-5.167, 2.736, 21.037], [-5.871, -3.722, 21.023], [-2.627, 0.962, 21.037], [-7.742, 1.966, 21.115], [-8.392, -4.538, 21.114], [-5.071, 0.123, 21.082], [-5.778, -6.359, 21.068], [-2.579, -1.659, 21.08], [-3.208, -8.156, 21.104], [-9.073, 0.16, 22.109], [-9.679, -6.356, 22.102], [-6.392, -1.7, 22.136], [-7.045, -8.141, 22.125], [-3.803, -3.499, 22.13], [-4.484, -9.986, 22.135], [-0.883, -2.132, 22.799], [-9.385, -3.111, 22.833], [-6.061, 1.544, 22.82], [-6.714, -4.925, 22.826], [-3.458, -0.265, 22.854], [-4.148, -6.739, 22.832], [-2.872, -4.938, 23.848], [-7.406, 5.234, 23.81], [-8.099, -1.283, 23.82], [-4.763, 3.383, 23.863], [-5.454, -3.129, 23.88], [-2.217, 1.574, 23.879], [-8.188, 1.405, 23.85], [-8.787, -5.138, 23.892], [-5.545, -0.482, 23.922], [-6.215, -6.92, 23.936], [-2.942, -2.306, 23.942], [-3.622, -8.767, 23.906], [-10.196, -1.398, 24.954], [-6.862, 3.194, 24.898], [-7.546, -3.301, 25.012], [-4.3, 1.378, 24.992], [-4.926, -5.137, 25.066], [-1.638, -0.474, 24.921], [-1.95, -3.757, 25.654], [-10.469, -4.66, 25.603], [-7.262, -0.057, 25.596], [-7.846, -6.496, 25.722], [-4.636, -1.88, 25.692], [-5.262, -8.34, 25.694]]}}, {"contact_face": "(101)", "contact_strains_percent": [4.4, -3.5], "area_angstrom2": 109.3, "formula": "As35Ga77Ge64Ni64P40", "electron_barrier_eV": 1.24, "hole_barrier_eV": 0.57, "interface_energy_J_per_m2": 1.15, "k_mesh": [4, 2, 1], "largest_force_eV_per_angstrom": 0.076, "relaxation_settled": true, "thickest_mixed_layer_angstrom": 0.0, "contact_atoms": 128, "contact_atoms_over_3.6_angstrom_from_the_semiconductors": 94, "structure_from_the_learned_potential": {"lattice_angstrom": [[3.93, 5.561, 0.0], [-11.791, 11.122, 0.0], [2.412, 0.036, 45.722]], "species": ["Ni", "Ni", "Ni", "Ni", "Ni", "Ge", "Ni", "Ni", "Ge", "Ni", "Ge", "Ge", "Ge", "Ge", "Ge", "Ge", "Ge", "Ge", "Ge", "Ge", "Ge", "Ni", "Ge", "Ni", "Ge", "Ge", "Ni", "Ni", "Ni", "Ni", "Ni", "Ni", "Ga", "Ga", "P", "P", "Ga", "P", "Ga", "P", "P", "Ga", "Ga", "Ga", "As", "As", "Ga", "Ga", "As", "As", "Ga", "Ga", "As", "P", "P", "P", "P", "P", "Ga", "Ga", "Ga", "Ga", "Ga", "Ga", "Ga", "Ga", "Ga", "Ga", "As", "As", "As", "As", "As", "Ga", "P", "Ga", "P", "Ga", "P", "Ga", "P", "Ga", "P", "As", "Ga", "As", "Ga", "As", "Ga", "As", "Ga", "As", "Ga", "Ga", "P", "Ga", "P", "Ga", "P", "Ga", "P", "Ga", "P", "As", "Ga", "As", "Ga", "As", "Ga", "As", "Ga", "As", "Ga", "Ga", "P", "Ga", "P", "Ga", "P", "Ga", "P", "Ga", "P", "As", "Ga", "As", "Ga", "As", "Ga", "As", "Ga", "As", "Ga", "Ga", "P", "Ga", "P", "Ga", "P", "Ga", "P", "Ga", "P", "As", "As", "As", "As", "As", "Ga", "Ga", "Ga", "Ga", "Ga", "Ga", "Ga", "Ga", "Ga", "Ga", "P", "P", "P", "P", "P", "As", "Ga", "Ga", "As", "As", "As", "Ga", "Ga", "As", "Ga", "Ga", "P", "Ga", "P", "Ga", "P", "P", "Ga", "P", "Ga", "Ga", "Ni", "Ni", "Ge", "Ni", "Ni", "Ge", "Ni", "Ge", "Ni", "Ni", "Ge", "Ni", "Ge", "Ge", "Ge", "Ge", "Ge", "Ge", "Ge", "Ge", "Ge", "Ge", "Ni", "Ni", "Ge", "Ni", "Ni", "Ni", "Ge", "Ni", "Ni", "Ni", "Ni", "Ni", "Ni", "Ni", "Ni", "Ni", "Ni", "Ni", "Ge", "Ge", "Ge", "Ge", "Ge", "Ge", "Ge", "Ge", "Ge", "Ge", "Ge", "Ge", "Ge", "Ge", "Ge", "Ge", "Ni", "Ni", "Ni", "Ni", "Ni", "Ni", "Ni", "Ni", "Ni", "Ni", "Ni", "Ni", "Ni", "Ni", "Ni", "Ni", "Ge", "Ge", "Ge", "Ge", "Ge", "Ge", "Ge", "Ge", "Ge", "Ge", "Ge", "Ge", "Ge", "Ge", "Ge", "Ge", "Ni", "Ni", "Ni", "Ni", "Ni", "Ni", "Ni", "Ni"], "cartesian_positions_angstrom": [[-3.206, 10.136, -18.303], [-5.084, 7.417, -18.176], [-0.823, 6.646, -18.27], [1.994, 3.368, -17.948], [3.698, 5.929, -17.972], [-5.237, 11.349, -18.106], [-2.536, 4.08, -18.192], [-5.604, 13.703, -18.081], [-0.143, 4.344, -18.248], [-7.651, 10.924, -18.059], [1.73, 7.276, -18.029], [-7.105, 8.604, -18.016], [-1.015, 8.961, -17.688], [-9.95, 10.334, -17.263], [-3.036, 6.256, -17.368], [-7.824, 13.195, -17.248], [-10.723, 12.875, -16.352], [-1.958, 11.279, -16.497], [-3.812, 8.549, -16.354], [-8.781, 15.599, -16.103], [0.27, 6.26, -16.178], [-4.291, 10.754, -16.054], [-4.564, 13.097, -15.924], [-3.871, 4.525, -15.992], [-1.722, 3.614, -15.917], [-6.659, 10.317, -15.848], [-6.131, 8.032, -15.838], [-1.644, 7.591, -15.885], [-8.704, 11.603, -15.773], [0.544, 3.997, -15.878], [2.675, 6.858, -15.761], [-6.554, 14.311, -15.554], [-0.003, 8.447, -14.354], [-7.379, 16.101, -14.032], [-9.826, 12.375, -13.934], [-5.901, 7.147, -13.787], [-4.059, 5.664, -13.88], [-5.923, 12.968, -13.713], [-3.935, 11.341, -13.779], [1.717, 6.93, -13.715], [-1.962, 6.814, -13.772], [-7.629, 11.357, -13.63], [-0.071, 5.276, -13.73], [-9.782, 13.732, -11.864], [-7.926, 15.302, -11.808], [-3.897, 9.798, -11.854], [-5.834, 8.36, -11.795], [-1.984, 8.258, -11.833], [-7.765, 9.836, -11.759], [-3.946, 4.164, -11.824], [-1.995, 2.66, -11.727], [-5.855, 14.045, -11.659], [0.013, 3.978, -11.733], [-9.815, 12.468, -9.847], [-5.875, 6.996, -9.836], [-5.836, 12.573, -9.797], [-1.969, 6.921, -9.854], [1.917, 6.907, -9.773], [-7.895, 16.737, -9.834], [-3.888, 11.196, -9.858], [-3.951, 5.616, -9.834], [-0.022, 5.543, -9.829], [-7.792, 11.224, -9.788], [-9.829, 13.847, -7.883], [-1.966, 8.278, -7.883], [-5.871, 8.314, -7.858], [-1.989, 2.719, -7.838], [-5.862, 13.888, -7.835], [-3.907, 9.748, -7.884], [-7.859, 15.284, -7.877], [-3.941, 4.165, -7.873], [-7.827, 9.759, -7.844], [-0.017, 4.141, -7.848], [-7.85, 11.183, -5.881], [-5.882, 12.519, -5.89], [-3.933, 5.603, -5.898], [-1.968, 6.947, -5.905], [-3.918, 11.168, -5.899], [-5.888, 6.957, -5.9], [-0.002, 0.039, -5.902], [-9.826, 12.51, -5.906], [-0.008, 5.599, -5.893], [1.958, 6.936, -5.884], [-7.861, 9.732, -3.931], [-5.896, 13.854, -3.931], [-3.93, 4.171, -3.931], [-1.965, 8.293, -3.931], [-3.93, 9.732, -3.931], [-5.896, 8.293, -3.931], [-7.861, 15.294, -3.931], [-9.826, 13.854, -3.931], [0.0, 4.171, -3.931], [-1.965, 2.732, -3.931], [-7.861, 11.171, -1.965], [-5.896, 12.512, -1.965], [-3.93, 5.61, -1.965], [-1.965, 6.951, -1.965], [-3.93, 11.171, -1.965], [-5.896, 6.951, -1.965], [0.0, 0.049, -1.965], [-9.826, 12.512, -1.965], [0.0, 5.61, -1.965], [1.965, 6.951, -1.965], [-7.861, 9.732, 0.0], [-5.896, 13.854, 0.0], [-3.93, 4.171, 0.0], [-1.965, 8.293, 0.0], [-3.93, 9.732, 0.0], [-5.896, 8.293, 0.0], [-7.861, 15.294, 0.0], [-9.826, 13.854, 0.0], [0.0, 4.171, 0.0], [-1.965, 2.732, 0.0], [-7.861, 11.171, 1.965], [-5.896, 12.512, 1.965], [-3.93, 5.61, 1.965], [-1.965, 6.951, 1.965], [-3.93, 11.171, 1.965], [-5.896, 6.951, 1.965], [0.0, 0.049, 1.965], [-9.826, 12.512, 1.965], [0.0, 5.61, 1.965], [1.965, 6.951, 1.965], [-7.861, 9.732, 3.931], [-5.896, 13.854, 3.931], [-3.93, 4.171, 3.931], [-1.965, 8.293, 3.931], [-3.93, 9.732, 3.931], [-5.896, 8.293, 3.931], [-7.861, 15.294, 3.931], [-9.826, 13.854, 3.931], [0.0, 4.171, 3.931], [-1.965, 2.732, 3.931], [-7.865, 11.16, 5.9], [-5.903, 12.508, 5.906], [-3.939, 5.598, 5.896], [-1.971, 6.94, 5.889], [-3.946, 11.158, 5.898], [-5.908, 6.935, 5.885], [0.011, 0.04, 5.905], [-9.821, 12.514, 5.894], [0.006, 5.611, 5.891], [1.975, 6.95, 5.89], [-3.94, 4.148, 7.859], [-7.876, 9.724, 7.871], [-3.96, 9.706, 7.857], [0.023, 4.183, 7.86], [-7.84, 15.302, 7.891], [-9.805, 13.868, 7.853], [-1.941, 2.748, 7.842], [-5.927, 8.275, 7.846], [-1.985, 8.286, 7.849], [-5.899, 13.834, 7.891], [-3.98, 5.614, 9.801], [-7.882, 11.163, 9.84], [0.048, 5.64, 9.814], [-3.97, 11.103, 9.852], [-7.808, 16.734, 9.875], [-1.972, 6.892, 9.787], [-5.959, 6.909, 9.79], [2.022, 6.968, 9.795], [-9.804, 12.551, 9.826], [-5.914, 12.489, 9.874], [-4.011, 4.127, 11.73], [-1.952, 2.831, 11.678], [-9.775, 13.965, 11.741], [-7.901, 9.708, 11.804], [-3.958, 9.576, 11.777], [0.057, 4.253, 11.797], [-5.938, 8.214, 11.766], [-1.985, 8.189, 11.757], [-7.829, 15.383, 11.906], [-5.927, 13.805, 11.881], [-7.994, 11.198, 13.783], [-9.85, 12.753, 13.746], [-0.047, 0.315, 13.807], [-5.894, 12.337, 13.818], [0.316, 5.717, 13.729], [-1.919, 6.699, 13.693], [-6.18, 6.923, 13.734], [-3.971, 10.797, 13.859], [1.936, 7.398, 13.808], [-3.225, 4.767, 13.908], [-7.787, 8.383, 14.557], [-2.663, 3.144, 15.602], [-0.989, 5.955, 15.717], [-2.971, 7.415, 15.731], [-10.036, 13.598, 15.826], [-5.674, 13.095, 15.916], [-7.721, 14.138, 15.929], [-5.297, 6.767, 15.802], [-0.925, 9.94, 15.827], [-7.765, 10.151, 15.989], [-3.303, 9.689, 15.932], [-9.799, 11.228, 16.067], [3.6, 5.232, 16.064], [1.171, 4.76, 16.119], [-5.588, 9.103, 16.352], [-0.669, 1.976, 16.442], [-3.686, 11.834, 16.638], [-1.592, 4.398, 17.315], [0.335, 7.169, 17.242], [-6.511, 11.437, 17.493], [-8.42, 8.617, 17.617], [-4.33, 6.183, 17.913], [-9.196, 13.172, 18.037], [-3.882, 3.839, 18.021], [-1.954, 6.69, 17.99], [-2.38, 9.022, 18.068], [-6.785, 13.674, 18.244], [0.591, 3.327, 18.045], [-8.797, 10.842, 18.296], [-7.362, 16.01, 18.305], [2.234, 5.862, 18.032], [-6.252, 7.496, 18.217], [-4.446, 10.16, 18.241], [-3.794, 7.818, 19.625], [-1.722, 10.697, 19.678], [-8.713, 14.701, 19.785], [-10.436, 12.13, 19.806], [-6.155, 11.419, 19.818], [-8.166, 8.6, 19.888], [0.676, 7.218, 19.606], [-1.339, 4.322, 19.629], [-5.771, 9.086, 19.89], [-3.753, 11.85, 19.808], [1.065, 4.855, 19.794], [-0.808, 1.982, 19.553], [-8.454, 10.868, 20.577], [-6.558, 13.622, 20.558], [-1.675, 6.614, 20.285], [-3.633, 3.868, 20.369], [-2.54, 9.073, 21.262], [-4.459, 6.306, 21.344], [-7.394, 16.006, 21.367], [-9.431, 13.271, 21.576], [-5.244, 10.882, 22.05], [-7.215, 8.088, 22.062], [1.509, 6.732, 21.887], [-0.354, 3.882, 21.873], [-4.808, 8.554, 22.072], [-2.849, 11.312, 22.067], [2.079, 4.46, 22.034], [-0.077, 1.53, 21.914], [-7.259, 12.062, 22.234], [-9.243, 9.294, 22.204], [-0.528, 7.823, 21.974], [-2.365, 5.105, 22.013], [-6.672, 9.781, 23.694], [-4.663, 12.545, 23.71], [0.167, 5.53, 23.548], [-1.747, 2.831, 23.533], [-8.987, 13.315, 23.848], [-7.185, 15.985, 23.725], [-2.31, 9.065, 23.594], [-4.23, 6.298, 23.65], [-8.693, 10.966, 23.87], [-6.654, 13.709, 23.892], [-1.835, 6.737, 23.71], [-3.832, 3.958, 23.585], [0.368, 1.6, 24.191], [2.284, 4.414, 24.387], [-4.618, 8.541, 24.376], [-2.607, 11.311, 24.385], [-5.449, 10.988, 25.349], [-7.398, 8.221, 25.351], [1.431, 6.779, 25.154], [-0.61, 4.013, 25.247], [-8.225, 12.839, 26.192], [-6.204, 15.568, 25.991], [-1.396, 8.541, 25.826], [-3.284, 5.794, 25.907], [-7.733, 10.483, 26.121], [-5.782, 13.218, 26.139], [-0.857, 6.266, 25.964], [-2.972, 3.437, 25.793], [1.408, 2.738, 25.935], [3.594, 5.731, 25.988], [-3.388, 9.736, 26.003], [-5.32, 6.982, 26.034]]}, "structure_relaxed_in_r2scan": {"lattice_angstrom": [[3.93, 5.561, 0.0], [-11.791, 11.122, 0.0], [2.328, 0.085, 45.728]], "species": ["Ni", "Ni", "Ni", "Ni", "Ni", "Ge", "Ni", "Ni", "Ge", "Ni", "Ge", "Ge", "Ge", "Ge", "Ge", "Ge", "Ge", "Ge", "Ge", "Ge", "Ge", "Ni", "Ge", "Ni", "Ge", "Ge", "Ni", "Ni", "Ni", "Ni", "Ni", "Ni", "Ga", "Ga", "P", "P", "Ga", "P", "Ga", "P", "P", "Ga", "Ga", "Ga", "As", "As", "Ga", "Ga", "As", "As", "Ga", "Ga", "As", "P", "P", "P", "P", "P", "Ga", "Ga", "Ga", "Ga", "Ga", "Ga", "Ga", "Ga", "Ga", "Ga", "As", "As", "As", "As", "As", "Ga", "P", "Ga", "P", "Ga", "P", "Ga", "P", "Ga", "P", "As", "Ga", "As", "Ga", "As", "Ga", "As", "Ga", "As", "Ga", "Ga", "P", "Ga", "P", "Ga", "P", "Ga", "P", "Ga", "P", "As", "Ga", "As", "Ga", "As", "Ga", "As", "Ga", "As", "Ga", "Ga", "P", "Ga", "P", "Ga", "P", "Ga", "P", "Ga", "P", "As", "Ga", "As", "Ga", "As", "Ga", "As", "Ga", "As", "Ga", "Ga", "P", "Ga", "P", "Ga", "P", "Ga", "P", "Ga", "P", "As", "As", "As", "As", "As", "Ga", "Ga", "Ga", "Ga", "Ga", "Ga", "Ga", "Ga", "Ga", "Ga", "P", "P", "P", "P", "P", "As", "Ga", "Ga", "As", "As", "As", "Ga", "Ga", "As", "Ga", "Ga", "P", "Ga", "P", "Ga", "P", "P", "Ga", "P", "Ga", "Ga", "Ni", "Ni", "Ge", "Ni", "Ni", "Ge", "Ni", "Ge", "Ni", "Ni", "Ge", "Ni", "Ge", "Ge", "Ge", "Ge", "Ge", "Ge", "Ge", "Ge", "Ge", "Ge", "Ni", "Ni", "Ge", "Ni", "Ni", "Ni", "Ge", "Ni", "Ni", "Ni", "Ni", "Ni", "Ni", "Ni", "Ni", "Ni", "Ni", "Ni", "Ge", "Ge", "Ge", "Ge", "Ge", "Ge", "Ge", "Ge", "Ge", "Ge", "Ge", "Ge", "Ge", "Ge", "Ge", "Ge", "Ni", "Ni", "Ni", "Ni", "Ni", "Ni", "Ni", "Ni", "Ni", "Ni", "Ni", "Ni", "Ni", "Ni", "Ni", "Ni", "Ge", "Ge", "Ge", "Ge", "Ge", "Ge", "Ge", "Ge", "Ge", "Ge", "Ge", "Ge", "Ge", "Ge", "Ge", "Ge", "Ni", "Ni", "Ni", "Ni", "Ni", "Ni", "Ni", "Ni"], "cartesian_positions_angstrom": [[-3.205, 10.165, -18.311], [-5.116, 7.378, -18.187], [-0.828, 6.653, -18.296], [1.996, 3.389, -17.922], [3.688, 5.903, -17.973], [-5.261, 11.343, -18.107], [-2.575, 4.044, -18.234], [-5.61, 13.683, -18.113], [-0.165, 4.34, -18.226], [-7.668, 10.925, -18.094], [1.73, 7.259, -18.04], [-7.108, 8.608, -18.042], [-1.074, 8.944, -17.664], [-9.951, 10.307, -17.26], [-3.063, 6.23, -17.357], [-7.83, 13.193, -17.188], [-10.745, 12.863, -16.384], [-1.983, 11.284, -16.456], [-3.805, 8.568, -16.422], [-8.84, 15.631, -16.047], [0.258, 6.244, -16.206], [-4.304, 10.754, -16.054], [-4.552, 13.096, -15.928], [-3.898, 4.514, -16.015], [-1.765, 3.616, -15.959], [-6.681, 10.324, -15.862], [-6.132, 8.052, -15.85], [-1.668, 7.56, -15.883], [-8.735, 11.571, -15.765], [0.5, 3.984, -15.846], [2.669, 6.886, -15.754], [-6.493, 14.309, -15.536], [-0.017, 8.45, -14.39], [-7.299, 16.078, -14.049], [-9.811, 12.4, -13.932], [-5.898, 7.147, -13.774], [-4.057, 5.668, -13.904], [-5.878, 12.965, -13.693], [-3.911, 11.326, -13.805], [1.678, 6.961, -13.701], [-1.966, 6.788, -13.75], [-7.622, 11.396, -13.634], [-0.073, 5.271, -13.712], [-9.765, 13.74, -11.852], [-7.917, 15.329, -11.808], [-3.885, 9.805, -11.854], [-5.826, 8.364, -11.79], [-1.969, 8.252, -11.825], [-7.762, 9.846, -11.765], [-3.941, 4.184, -11.806], [-2.008, 2.663, -11.705], [-5.855, 14.052, -11.641], [0.018, 3.969, -11.707], [-9.802, 12.475, -9.84], [-5.872, 7.008, -9.828], [-5.832, 12.574, -9.791], [-1.967, 6.924, -9.844], [1.92, 6.91, -9.757], [-7.885, 16.752, -9.83], [-3.88, 11.2, -9.86], [-3.956, 5.625, -9.831], [-0.02, 5.546, -9.822], [-7.79, 11.224, -9.792], [-9.825, 13.848, -7.88], [-1.964, 8.277, -7.876], [-5.871, 8.313, -7.853], [-1.992, 2.718, -7.827], [-5.86, 13.884, -7.83], [-3.906, 9.752, -7.885], [-7.854, 15.288, -7.878], [-3.941, 4.171, -7.869], [-7.825, 9.762, -7.846], [-0.016, 4.141, -7.844], [-7.849, 11.183, -5.885], [-5.879, 12.521, -5.886], [-3.934, 5.605, -5.9], [-1.967, 6.949, -5.899], [-3.915, 11.168, -5.903], [-5.886, 6.961, -5.895], [-0.002, 0.04, -5.905], [-9.825, 12.513, -5.904], [-0.009, 5.6, -5.894], [1.958, 6.939, -5.878], [-7.861, 9.732, -3.931], [-5.896, 13.854, -3.931], [-3.93, 4.171, -3.931], [-1.965, 8.293, -3.931], [-3.93, 9.732, -3.931], [-5.896, 8.293, -3.931], [-7.861, 15.294, -3.931], [-9.826, 13.854, -3.931], [0.0, 4.171, -3.931], [-1.965, 2.732, -3.931], [-7.861, 11.171, -1.965], [-5.896, 12.512, -1.965], [-3.93, 5.61, -1.965], [-1.965, 6.951, -1.965], [-3.93, 11.171, -1.965], [-5.896, 6.951, -1.965], [0.0, 0.049, -1.965], [-9.826, 12.512, -1.965], [0.0, 5.61, -1.965], [1.965, 6.951, -1.965], [-7.861, 9.732, 0.0], [-5.896, 13.854, 0.0], [-3.93, 4.171, 0.0], [-1.965, 8.293, 0.0], [-3.93, 9.732, 0.0], [-5.896, 8.293, 0.0], [-7.861, 15.294, 0.0], [-9.826, 13.854, 0.0], [0.0, 4.171, 0.0], [-1.965, 2.732, 0.0], [-7.861, 11.171, 1.965], [-5.896, 12.512, 1.965], [-3.93, 5.61, 1.965], [-1.965, 6.951, 1.965], [-3.93, 11.171, 1.965], [-5.896, 6.951, 1.965], [0.0, 0.049, 1.965], [-9.826, 12.512, 1.965], [0.0, 5.61, 1.965], [1.965, 6.951, 1.965], [-7.861, 9.732, 3.931], [-5.896, 13.854, 3.931], [-3.93, 4.171, 3.931], [-1.965, 8.293, 3.931], [-3.93, 9.732, 3.931], [-5.896, 8.293, 3.931], [-7.861, 15.294, 3.931], [-9.826, 13.854, 3.931], [0.0, 4.171, 3.931], [-1.965, 2.732, 3.931], [-7.863, 11.163, 5.901], [-5.901, 12.512, 5.903], [-3.938, 5.602, 5.9], [-1.969, 6.948, 5.891], [-3.944, 11.16, 5.902], [-5.906, 6.941, 5.885], [0.013, 0.044, 5.906], [-9.818, 12.519, 5.889], [0.006, 5.617, 5.892], [1.978, 6.955, 5.889], [-3.934, 4.161, 7.864], [-7.871, 9.728, 7.868], [-3.955, 9.715, 7.864], [0.025, 4.19, 7.855], [-7.838, 15.308, 7.888], [-9.805, 13.871, 7.842], [-1.942, 2.752, 7.838], [-5.922, 8.276, 7.846], [-1.98, 8.293, 7.851], [-5.896, 13.834, 7.889], [-3.966, 5.634, 9.806], [-7.877, 11.176, 9.83], [0.045, 5.651, 9.806], [-3.957, 11.115, 9.861], [-7.803, 16.748, 9.869], [-1.961, 6.915, 9.792], [-5.946, 6.924, 9.792], [2.022, 6.977, 9.794], [-9.795, 12.559, 9.807], [-5.906, 12.498, 9.871], [-3.998, 4.162, 11.742], [-1.948, 2.845, 11.665], [-9.758, 13.964, 11.717], [-7.886, 9.731, 11.793], [-3.944, 9.598, 11.784], [0.068, 4.25, 11.774], [-5.928, 8.229, 11.765], [-1.968, 8.21, 11.761], [-7.819, 15.4, 11.899], [-5.911, 13.811, 11.879], [-7.988, 11.213, 13.81], [-9.834, 12.754, 13.708], [-0.039, 0.359, 13.791], [-5.899, 12.332, 13.794], [0.332, 5.713, 13.715], [-1.875, 6.707, 13.676], [-6.173, 6.941, 13.738], [-3.972, 10.809, 13.895], [1.95, 7.401, 13.784], [-3.213, 4.825, 13.931], [-7.769, 8.406, 14.545], [-2.666, 3.137, 15.588], [-0.976, 5.918, 15.701], [-2.914, 7.372, 15.74], [-9.975, 13.592, 15.821], [-5.638, 13.089, 15.913], [-7.664, 14.137, 15.996], [-5.232, 6.731, 15.796], [-0.916, 9.907, 15.848], [-7.748, 10.146, 16.005], [-3.302, 9.631, 15.925], [-9.755, 11.224, 16.053], [3.647, 5.241, 16.049], [1.193, 4.73, 16.096], [-5.58, 9.062, 16.363], [-0.632, 1.97, 16.411], [-3.674, 11.771, 16.626], [-1.591, 4.377, 17.29], [0.356, 7.151, 17.194], [-6.44, 11.422, 17.447], [-8.378, 8.614, 17.589], [-4.301, 6.152, 17.928], [-9.169, 13.15, 18.056], [-3.874, 3.804, 18.041], [-1.928, 6.651, 18.034], [-2.353, 8.979, 18.066], [-6.745, 13.632, 18.28], [0.61, 3.294, 18.03], [-8.757, 10.838, 18.323], [-7.315, 15.983, 18.284], [2.263, 5.849, 18.0], [-6.252, 7.443, 18.205], [-4.388, 10.126, 18.248], [-3.802, 7.824, 19.626], [-1.748, 10.679, 19.675], [-8.685, 14.728, 19.776], [-10.461, 12.112, 19.807], [-6.171, 11.401, 19.788], [-8.183, 8.592, 19.86], [0.663, 7.207, 19.563], [-1.352, 4.327, 19.609], [-5.784, 9.076, 19.872], [-3.769, 11.843, 19.814], [1.064, 4.858, 19.766], [-0.816, 1.992, 19.543], [-8.466, 10.851, 20.601], [-6.556, 13.601, 20.594], [-1.679, 6.603, 20.323], [-3.647, 3.847, 20.382], [-2.536, 9.072, 21.252], [-4.473, 6.299, 21.318], [-7.399, 16.015, 21.365], [-9.424, 13.276, 21.549], [-5.252, 10.867, 22.037], [-7.212, 8.079, 22.039], [1.518, 6.714, 21.863], [-0.357, 3.88, 21.862], [-4.815, 8.546, 22.083], [-2.869, 11.309, 22.088], [2.053, 4.438, 22.035], [-0.074, 1.54, 21.939], [-7.265, 12.038, 22.251], [-9.235, 9.281, 22.225], [-0.51, 7.819, 21.997], [-2.385, 5.066, 22.024], [-6.72, 9.8, 23.678], [-4.696, 12.572, 23.688], [0.136, 5.564, 23.532], [-1.795, 2.85, 23.515], [-9.014, 13.326, 23.832], [-7.209, 15.997, 23.719], [-2.349, 9.066, 23.58], [-4.257, 6.315, 23.622], [-8.736, 10.984, 23.893], [-6.687, 13.725, 23.912], [-1.87, 6.753, 23.711], [-3.873, 3.976, 23.614], [0.338, 1.595, 24.221], [2.248, 4.417, 24.389], [-4.651, 8.55, 24.395], [-2.633, 11.314, 24.396], [-5.471, 11.009, 25.319], [-7.43, 8.247, 25.332], [1.393, 6.809, 25.133], [-0.645, 4.036, 25.207], [-8.262, 12.86, 26.224], [-6.228, 15.562, 26.014], [-1.428, 8.554, 25.85], [-3.328, 5.802, 25.894], [-7.75, 10.516, 26.136], [-5.799, 13.226, 26.186], [-0.9, 6.276, 25.976], [-3.003, 3.453, 25.822], [1.382, 2.763, 25.948], [3.545, 5.703, 26.003], [-3.412, 9.753, 26.0], [-5.367, 6.988, 26.036]]}}], "notes_on_the_results": {"notes": ["the search could add or remove atoms at the chemical potentials given, as if from a reservoir, and the interface energy includes what that gained; had the two crystals been their only source, with pure elements left over or the alloy's proportions shifted, the same cells would give 1.34 J/m², or less if those elements reacted in turn"]}, "run_times": ["structure search with the learned potential PET-MAD, 6 runs (141 to 285 atoms): 905 to 2,445 s each on 16 vCPUs (AMD EPYC).", "r²SCAN relaxation in our DFT code, 3 runs (280 to 285 atoms): 752 to 927 s each on 60 vCPUs (Intel Xeon).", "r²SCAN single point in our DFT code (283 atoms): 2,021 s on 60 vCPUs (Intel Xeon).", "r²SCAN relaxation in our DFT code (141 atoms): 211 s on 16 vCPUs (Intel Xeon).", "r²SCAN single point in our DFT code (141 atoms): 173 s on 16 vCPUs (AMD EPYC).", "r²SCAN single point in our DFT code, 2 runs (280 to 285 atoms): 445 to 577 s each on 60 vCPUs (AMD EPYC, Intel Xeon)."]}